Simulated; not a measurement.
{"material": "Ga in W at 800 K", "family": "solutes at the grain boundaries of liners, plugs and other chip metals", "design": {"metal": "W", "solute": "Ga", "kelvin": 800}, "subject": "A solute's segregation to high-angle grain boundaries of a metal", "method": "The DFT code: r²SCAN with PAW at 420 eV and Gaussian smearing of 0.2 eV, extrapolated to none, with spin where the host is Co, and a starting spin on solutes that may keep one. One solute lies in a crystal of 96 to 128 atoms, or at one of three high-angle boundaries in a periodic bicrystal of 80 to 112. The learned potential PET-OMat (or PET-MAD, for Ti, and for O and F in Co, Mo and W) picks up to four sites at each, and DFT relaxes them. The boundaries' widths, the harmonic vibrations and the thermal expansion come from such a potential. White and Coghlan's isotherm combines the sites. Each energy is corrected, from DFT's stress, for the strain that the cell would release if the grain could swell or the boundary widen. The boundary's stiffness is the potential's.", "check_against_measurements": {"summary": "No usable free energy of one solute was found measured in any of these metals, so the checks are on others. On fourteen pairs in Cu, Ni, Al, Pt and Nb, the change between two solutes was 0.28 eV off, against 0.46 for predicting no change, and on ten in Fe it was 0.55 against 0.35, mostly since P and S were 1.1 and 0.7 eV too strong, with nearly every large change in the right direction. The measured values were about 0.6 of ours, so the error grows with the strength. Four pairs in hcp metals were checked, which is too few for a verdict. Ca and Y in Mg (−0.37 and −0.25 eV) were near the −0.32 and −0.27 that we derived from single boundaries' profiles (Mouhib 2024, whose own value from the peak is about −0.16, and Robson 2016). Co and Cr in Zr were too strong by 1.2 and 0.5 eV, against tracer diffusion's −0.07 and 0 (Corvalán Moya 2007), and the cause is unchecked. In an as-grown Ru film, which needn't be at equilibrium, one impurity that segregates in our calculation wasn't enriched at the boundaries (Wang and co-workers). Nothing checks the deepest site or the added volume, and the clean boundaries' energies, which the reports print, failed a check against hot metals, by threefold in W and Mo.", "properties": {"free energy of segregation to the boundaries": {"bar": "unchecked", "least_change_taken_as_resolved": "0.7 eV"}}, "failed": {"a clean boundary's energy": "an error in a change of 0.60 in the logarithm, against a bar of 0.30 and 0.50 for predicting no change"}}, "limits": "Three ordered boundaries stand for a polycrystal's. The sites fill independently, so solutes neither attract nor repel one another, beyond their own images 5 to 10 Å away. Whether the solute would dissolve or precipitate isn't tested. A site is set aside if the boundary rebuilds around it and stays so without the solute. In the small cell one grain can slide about 1 Å towards a solute. Such sites are kept, and their number is rough. A solute with no preference comes out near −0.05 eV, since the sites that are counted can make several monolayers. The boundaries in Ti, hcp Co and Au include twins or other boundaries of low energy, since some that are more general rebuild in the potential. r²SCAN in the DFT code gives hcp Co a fault of −75 mJ/m², against a measured 27 (Korner 1983), and magnetises Pd, which is held nonmagnetic here. The causes are unchecked. A solute with spin starts from one state in each cell, and no lower one is sought. In test cells of non-magnetic metals, of which only Cu's had a grain boundary, other starts lowered none by more than 0.13 eV, except Co in Au (0.7 eV). At the twist boundaries of Ti and hcp Co, the k-mesh lacks some of the cell's symmetry along its long axis, which the DFT code may warn of. The effect wasn't measured.", "values": [{"property": "volume that one dissolved atom adds", "value": -1.293, "unit": "Å³"}, {"property": "free energy of segregation to the boundaries", "value": -1.007, "unit": "eV"}, {"property": "segregation energy at the deepest site that was calculated", "value": -1.35, "unit": "eV"}], "free_energy_of_segregation_eV_by_kelvin": {"400": -1.086, "500": -1.059, "600": -1.036, "700": -1.019, "800": -1.007, "900": -0.999}, "report": "W is bcc here, with a = 3.169 Å and a bulk modulus of 320 GPa.\nIn the grain, Ga (in place of one W, 14 neighbours at 2.77–3.14 Å and the next at 4.48) changes the volume by -1.29 Å³, or -8% of one W atom's. The learned potential PET-OMat relaxed that cell, and r²SCAN relaxed it further.\nThe energy to move one Ga from the grain to each site, without vibrations, so that a negative one attracts it. The learned potential PET-OMat picked and first relaxed these sites, and r²SCAN in the DFT code relaxed them further wherever its forces asked for that. A site's number names a place in that clean boundary, and is the same for every solute in this metal. Its count can take in other sites that are nearly alike.\n  Σ3(111) tilt, clean 2.58 J/m² at 0 K:\n    -0.86 eV, counted as 5.7 sites/nm² (interstitial, 11 neighbours at 2.35–2.87 Å and the next at 3.97)\n    -0.86 eV, counted as 11.5 sites/nm² (in place of one W, 0.1 Å from site 1, with like sites only 2.49 Å apart, 11 neighbours at 2.47–2.97 Å and the next at 4.21)\n    -0.52 eV, counted as 11.5 sites/nm² (in place of one W, 0.1 Å from site 2, 13 neighbours at 2.71–3.21 Å and the next at 3.95)\n  Σ5(310) tilt, clean 2.38 J/m² at 0 K:\n    -0.72 eV, counted as 12.6 sites/nm² (in place of one W, 0.2 Å from site 1, with like sites only 2.57 Å apart, 12 neighbours at 2.57–3.34 Å and the next at 3.66)\n    -0.33 eV, counted as 6.3 sites/nm² (in place of one W, 0.1 Å from site 2, 14 neighbours at 2.65–3.40 Å and the next at 4.15)\n    -0.20 eV, counted as 12.6 sites/nm² (in place of one W, 0.1 Å from site 3, 13 neighbours at 2.70–3.20 Å and the next at 4.10)\n  Σ5(210) tilt, clean 2.93 J/m² at 0 K:\n    -1.35 eV, counted as 4.5 sites/nm² (in place of one W, 0.3 Å from site 2, 12 neighbours at 2.58–3.29 Å and the next at 4.21)\n    -1.23 eV, counted as 4.5 sites/nm² (interstitial, 10 neighbours at 2.47–3.05 Å and the next at 3.99)\n    -1.21 eV, counted as 4.5 sites/nm² (in place of one W, 0.0 Å from site 1, 12 neighbours at 2.59–3.38 Å and the next at 3.95)\n    -1.15 eV, counted as 4.5 sites/nm² (in place of one W, 0.0 Å from site 4, 12 neighbours at 2.58–3.24 Å and the next at 4.05)\n    Sites set aside, since the metal stayed rebuilt in the potential once the solute was gone: 2.\nTo the three boundaries together, at 800 K and a quarter of a monolayer, the free energy of segregation is -1.01 eV. It would be -1.13 without the vibrations and thermal expansion, which are the learned potential's, on the structures that it relaxed.", "cells": [{"cell": "clean grain", "k_mesh": [6, 6, 6], "energy_eV": -1330853.9643856292, "stress_GPa": [[0.0317, 0.0, -0.0], [0.0, 0.0317, 0.0], [-0.0, 0.0, 0.0317]], "total_site_moment_bohr_magnetons": 0.0, "start_made_by": "the ideal lattice", "start_angstrom": {"symbols": ["W", "W", "W", "W", "W", "W", "W", "W", "W", "W", "W", "W", "W", "W", "W", "W", "W", "W", "W", "W", "W", "W", "W", "W", "W", "W", "W", "W", "W", "W", "W", "W", "W", "W", "W", "W", "W", "W", "W", "W", "W", "W", "W", "W", "W", "W", "W", "W", "W", "W", "W", "W", "W", "W", "W", "W", "W", "W", "W", "W", "W", "W", "W", "W", "W", "W", "W", "W", "W", "W", "W", "W", "W", "W", "W", "W", "W", "W", "W", "W", "W", "W", "W", "W", "W", "W", "W", "W", "W", "W", "W", "W", "W", "W", "W", "W", "W", "W", "W", "W", "W", "W", "W", "W", "W", "W", "W", "W", "W", "W", "W", "W", "W", "W", "W", "W", "W", "W", "W", "W", "W", "W", "W", "W", "W", "W", "W", "W"], "cell": [[12.6752, 0.0, 0.0], [0.0, 12.6752, 0.0], [0.0, 0.0, 12.6752]], "positions": [[0.0, 0.0, 0.0], [1.5844, 1.5844, 1.5844], [0.0, 0.0, 3.1688], [1.5844, 1.5844, 4.7532], [0.0, 0.0, 6.3376], [1.5844, 1.5844, 7.922], [0.0, 0.0, 9.5064], [1.5844, 1.5844, 11.0908], [0.0, 3.1688, 0.0], [1.5844, 4.7532, 1.5844], [0.0, 3.1688, 3.1688], [1.5844, 4.7532, 4.7532], [0.0, 3.1688, 6.3376], [1.5844, 4.7532, 7.922], [0.0, 3.1688, 9.5064], [1.5844, 4.7532, 11.0908], [0.0, 6.3376, 0.0], [1.5844, 7.922, 1.5844], [0.0, 6.3376, 3.1688], [1.5844, 7.922, 4.7532], [0.0, 6.3376, 6.3376], [1.5844, 7.922, 7.922], [0.0, 6.3376, 9.5064], [1.5844, 7.922, 11.0908], [0.0, 9.5064, 0.0], [1.5844, 11.0908, 1.5844], [0.0, 9.5064, 3.1688], [1.5844, 11.0908, 4.7532], [0.0, 9.5064, 6.3376], [1.5844, 11.0908, 7.922], [0.0, 9.5064, 9.5064], [1.5844, 11.0908, 11.0908], [3.1688, 0.0, 0.0], [4.7532, 1.5844, 1.5844], [3.1688, 0.0, 3.1688], [4.7532, 1.5844, 4.7532], [3.1688, 0.0, 6.3376], [4.7532, 1.5844, 7.922], [3.1688, 0.0, 9.5064], [4.7532, 1.5844, 11.0908], [3.1688, 3.1688, 0.0], [4.7532, 4.7532, 1.5844], [3.1688, 3.1688, 3.1688], [4.7532, 4.7532, 4.7532], [3.1688, 3.1688, 6.3376], [4.7532, 4.7532, 7.922], [3.1688, 3.1688, 9.5064], [4.7532, 4.7532, 11.0908], [3.1688, 6.3376, 0.0], [4.7532, 7.922, 1.5844], [3.1688, 6.3376, 3.1688], [4.7532, 7.922, 4.7532], [3.1688, 6.3376, 6.3376], [4.7532, 7.922, 7.922], [3.1688, 6.3376, 9.5064], [4.7532, 7.922, 11.0908], [3.1688, 9.5064, 0.0], [4.7532, 11.0908, 1.5844], [3.1688, 9.5064, 3.1688], [4.7532, 11.0908, 4.7532], [3.1688, 9.5064, 6.3376], [4.7532, 11.0908, 7.922], [3.1688, 9.5064, 9.5064], [4.7532, 11.0908, 11.0908], [6.3376, 0.0, 0.0], [7.922, 1.5844, 1.5844], [6.3376, 0.0, 3.1688], [7.922, 1.5844, 4.7532], [6.3376, 0.0, 6.3376], [7.922, 1.5844, 7.922], [6.3376, 0.0, 9.5064], [7.922, 1.5844, 11.0908], [6.3376, 3.1688, 0.0], [7.922, 4.7532, 1.5844], [6.3376, 3.1688, 3.1688], [7.922, 4.7532, 4.7532], [6.3376, 3.1688, 6.3376], [7.922, 4.7532, 7.922], [6.3376, 3.1688, 9.5064], [7.922, 4.7532, 11.0908], [6.3376, 6.3376, 0.0], [7.922, 7.922, 1.5844], [6.3376, 6.3376, 3.1688], [7.922, 7.922, 4.7532], [6.3376, 6.3376, 6.3376], [7.922, 7.922, 7.922], [6.3376, 6.3376, 9.5064], [7.922, 7.922, 11.0908], [6.3376, 9.5064, 0.0], [7.922, 11.0908, 1.5844], [6.3376, 9.5064, 3.1688], [7.922, 11.0908, 4.7532], [6.3376, 9.5064, 6.3376], [7.922, 11.0908, 7.922], [6.3376, 9.5064, 9.5064], [7.922, 11.0908, 11.0908], [9.5064, 0.0, 0.0], [11.0908, 1.5844, 1.5844], [9.5064, 0.0, 3.1688], [11.0908, 1.5844, 4.7532], [9.5064, 0.0, 6.3376], [11.0908, 1.5844, 7.922], [9.5064, 0.0, 9.5064], [11.0908, 1.5844, 11.0908], [9.5064, 3.1688, 0.0], [11.0908, 4.7532, 1.5844], [9.5064, 3.1688, 3.1688], [11.0908, 4.7532, 4.7532], [9.5064, 3.1688, 6.3376], [11.0908, 4.7532, 7.922], [9.5064, 3.1688, 9.5064], [11.0908, 4.7532, 11.0908], [9.5064, 6.3376, 0.0], [11.0908, 7.922, 1.5844], [9.5064, 6.3376, 3.1688], [11.0908, 7.922, 4.7532], [9.5064, 6.3376, 6.3376], [11.0908, 7.922, 7.922], [9.5064, 6.3376, 9.5064], [11.0908, 7.922, 11.0908], [9.5064, 9.5064, 0.0], [11.0908, 11.0908, 1.5844], [9.5064, 9.5064, 3.1688], [11.0908, 11.0908, 4.7532], [9.5064, 9.5064, 6.3376], [11.0908, 11.0908, 7.922], [9.5064, 9.5064, 9.5064], [11.0908, 11.0908, 11.0908]]}, "relaxed_by_dft_angstrom": {"symbols": ["W", "W", "W", "W", "W", "W", "W", "W", "W", "W", "W", "W", "W", "W", "W", "W", "W", "W", "W", "W", "W", "W", "W", "W", "W", "W", "W", "W", "W", "W", "W", "W", "W", "W", "W", "W", "W", "W", "W", "W", "W", "W", "W", "W", "W", "W", "W", "W", "W", "W", "W", "W", "W", "W", "W", "W", "W", "W", "W", "W", "W", "W", "W", "W", "W", "W", "W", "W", "W", "W", "W", "W", "W", "W", "W", "W", "W", "W", "W", "W", "W", "W", "W", "W", "W", "W", "W", "W", "W", "W", "W", "W", "W", "W", "W", "W", "W", "W", "W", "W", "W", "W", "W", "W", "W", "W", "W", "W", "W", "W", "W", "W", "W", "W", "W", "W", "W", "W", "W", "W", "W", "W", "W", "W", "W", "W", "W", "W"], "cell": [[12.6752, 0.0, 0.0], [0.0, 12.6752, 0.0], [0.0, 0.0, 12.6752]], "positions": [[-0.0, -0.0, -0.0], [1.5844, 1.5844, 1.5844], [-0.0, -0.0, 3.1688], [1.5844, 1.5844, 4.7532], [-0.0, -0.0, 6.3376], [1.5844, 1.5844, 7.922], [-0.0, -0.0, 9.5064], [1.5844, 1.5844, 11.0908], [-0.0, 3.1688, -0.0], [1.5844, 4.7532, 1.5844], [-0.0, 3.1688, 3.1688], [1.5844, 4.7532, 4.7532], [-0.0, 3.1688, 6.3376], [1.5844, 4.7532, 7.922], [-0.0, 3.1688, 9.5064], [1.5844, 4.7532, 11.0908], [-0.0, 6.3376, -0.0], [1.5844, 7.922, 1.5844], [-0.0, 6.3376, 3.1688], [1.5844, 7.922, 4.7532], [-0.0, 6.3376, 6.3376], [1.5844, 7.922, 7.922], [-0.0, 6.3376, 9.5064], [1.5844, 7.922, 11.0908], [-0.0, 9.5064, -0.0], [1.5844, 11.0908, 1.5844], [-0.0, 9.5064, 3.1688], [1.5844, 11.0908, 4.7532], [-0.0, 9.5064, 6.3376], [1.5844, 11.0908, 7.922], [-0.0, 9.5064, 9.5064], [1.5844, 11.0908, 11.0908], [3.1688, -0.0, -0.0], [4.7532, 1.5844, 1.5844], [3.1688, -0.0, 3.1688], [4.7532, 1.5844, 4.7532], [3.1688, -0.0, 6.3376], [4.7532, 1.5844, 7.922], [3.1688, -0.0, 9.5064], [4.7532, 1.5844, 11.0908], [3.1688, 3.1688, -0.0], [4.7532, 4.7532, 1.5844], [3.1688, 3.1688, 3.1688], [4.7532, 4.7532, 4.7532], [3.1688, 3.1688, 6.3376], [4.7532, 4.7532, 7.922], [3.1688, 3.1688, 9.5064], [4.7532, 4.7532, 11.0908], [3.1688, 6.3376, -0.0], [4.7532, 7.922, 1.5844], [3.1688, 6.3376, 3.1688], [4.7532, 7.922, 4.7532], [3.1688, 6.3376, 6.3376], [4.7532, 7.922, 7.922], [3.1688, 6.3376, 9.5064], [4.7532, 7.922, 11.0908], [3.1688, 9.5064, -0.0], [4.7532, 11.0908, 1.5844], [3.1688, 9.5064, 3.1688], [4.7532, 11.0908, 4.7532], [3.1688, 9.5064, 6.3376], [4.7532, 11.0908, 7.922], [3.1688, 9.5064, 9.5064], [4.7532, 11.0908, 11.0908], [6.3376, -0.0, -0.0], [7.922, 1.5844, 1.5844], [6.3376, -0.0, 3.1688], [7.922, 1.5844, 4.7532], [6.3376, -0.0, 6.3376], [7.922, 1.5844, 7.922], [6.3376, -0.0, 9.5064], [7.922, 1.5844, 11.0908], [6.3376, 3.1688, -0.0], [7.922, 4.7532, 1.5844], [6.3376, 3.1688, 3.1688], [7.922, 4.7532, 4.7532], [6.3376, 3.1688, 6.3376], [7.922, 4.7532, 7.922], [6.3376, 3.1688, 9.5064], [7.922, 4.7532, 11.0908], [6.3376, 6.3376, -0.0], [7.922, 7.922, 1.5844], [6.3376, 6.3376, 3.1688], [7.922, 7.922, 4.7532], [6.3376, 6.3376, 6.3376], [7.922, 7.922, 7.922], [6.3376, 6.3376, 9.5064], [7.922, 7.922, 11.0908], [6.3376, 9.5064, -0.0], [7.922, 11.0908, 1.5844], [6.3376, 9.5064, 3.1688], [7.922, 11.0908, 4.7532], [6.3376, 9.5064, 6.3376], [7.922, 11.0908, 7.922], [6.3376, 9.5064, 9.5064], [7.922, 11.0908, 11.0908], [9.5064, -0.0, -0.0], [11.0908, 1.5844, 1.5844], [9.5064, -0.0, 3.1688], [11.0908, 1.5844, 4.7532], [9.5064, -0.0, 6.3376], [11.0908, 1.5844, 7.922], [9.5064, -0.0, 9.5064], [11.0908, 1.5844, 11.0908], [9.5064, 3.1688, -0.0], [11.0908, 4.7532, 1.5844], [9.5064, 3.1688, 3.1688], [11.0908, 4.7532, 4.7532], [9.5064, 3.1688, 6.3376], [11.0908, 4.7532, 7.922], [9.5064, 3.1688, 9.5064], [11.0908, 4.7532, 11.0908], [9.5064, 6.3376, -0.0], [11.0908, 7.922, 1.5844], [9.5064, 6.3376, 3.1688], [11.0908, 7.922, 4.7532], [9.5064, 6.3376, 6.3376], [11.0908, 7.922, 7.922], [9.5064, 6.3376, 9.5064], [11.0908, 7.922, 11.0908], [9.5064, 9.5064, -0.0], [11.0908, 11.0908, 1.5844], [9.5064, 9.5064, 3.1688], [11.0908, 11.0908, 4.7532], [9.5064, 9.5064, 6.3376], [11.0908, 11.0908, 7.922], [9.5064, 9.5064, 9.5064], [11.0908, 11.0908, 11.0908]]}}, {"cell": "grain with one Ga", "site": "in place of one W, 14 neighbours at 2.77–3.14 Å and the next at 4.48", "energy_from_the_grain_eV": 0.0, "k_mesh": [6, 6, 6], "energy_eV": -1324246.3192508365, "stress_GPa": [[0.2347, -0.0, -0.0], [-0.0, 0.2347, -0.0], [-0.0, -0.0, 0.2347]], "total_site_moment_bohr_magnetons": 0.0, "start_made_by": "relaxation in the learned potential PET-OMat", "start_angstrom": {"symbols": ["Ga", "W", "W", "W", "W", "W", "W", "W", "W", "W", "W", "W", "W", "W", "W", "W", "W", "W", "W", "W", "W", "W", "W", "W", "W", "W", "W", "W", "W", "W", "W", "W", "W", "W", "W", "W", "W", "W", "W", "W", "W", "W", "W", "W", "W", "W", "W", "W", "W", "W", "W", "W", "W", "W", "W", "W", "W", "W", "W", "W", "W", "W", "W", "W", "W", "W", "W", "W", "W", "W", "W", "W", "W", "W", "W", "W", "W", "W", "W", "W", "W", "W", "W", "W", "W", "W", "W", "W", "W", "W", "W", "W", "W", "W", "W", "W", "W", "W", "W", "W", "W", "W", "W", "W", "W", "W", "W", "W", "W", "W", "W", "W", "W", "W", "W", "W", "W", "W", "W", "W", "W", "W", "W", "W", "W", "W", "W", "W"], "cell": [[12.6752, 0.0, 0.0], [0.0, 12.6752, 0.0], [0.0, 0.0, 12.6752]], "positions": [[0.000457, 0.001355, 0.004553], [1.596996, 1.597894, 1.601091], [0.000457, 0.001355, 3.143021], [1.58435, 1.585248, 4.760958], [0.000457, 0.001355, 6.342153], [1.58435, 1.585248, 7.923347], [0.000457, 0.001355, 9.541285], [1.596996, 1.597894, 11.083214], [0.000457, 3.139823, 0.004553], [1.58435, 4.757761, 1.588445], [0.000457, 3.168762, 3.17196], [1.58409, 4.753563, 4.75676], [0.000457, 3.168717, 6.342153], [1.58409, 4.753563, 7.927545], [0.000457, 3.168762, 9.512346], [1.58435, 4.757761, 11.09586], [0.000457, 6.338955, 0.004553], [1.58435, 7.92015, 1.588445], [0.000457, 6.338955, 3.171914], [1.58409, 7.924348, 4.75676], [0.000457, 6.338955, 6.342153], [1.58409, 7.924348, 7.927545], [0.000457, 6.338955, 9.512391], [1.58435, 7.92015, 11.09586], [0.000457, 9.538088, 0.004553], [1.596996, 11.080017, 1.601091], [0.000457, 9.509149, 3.17196], [1.58435, 11.092663, 4.760958], [0.000457, 9.509194, 6.342153], [1.58435, 11.092663, 7.923347], [0.000457, 9.509149, 9.512346], [1.596996, 11.080017, 11.083214], [3.138925, 0.001355, 0.004553], [4.756863, 1.585248, 1.588445], [3.167864, 0.001355, 3.17196], [4.752665, 1.584988, 4.75676], [3.167819, 0.001355, 6.342153], [4.752665, 1.584988, 7.927545], [3.167864, 0.001355, 9.512346], [4.756863, 1.585248, 11.09586], [3.167864, 3.168762, 0.004553], [4.752665, 4.753563, 1.588186], [3.166934, 3.167833, 3.17103], [4.753989, 4.754887, 4.758085], [3.168532, 3.16943, 6.342153], [4.753989, 4.754887, 7.926221], [3.166934, 3.167833, 9.513276], [4.752665, 4.753563, 11.09612], [3.167819, 6.338955, 0.004553], [4.752665, 7.924348, 1.588186], [3.168532, 6.338955, 3.172628], [4.753989, 7.923023, 4.758085], [3.170048, 6.338955, 6.342153], [4.753989, 7.923023, 7.926221], [3.168532, 6.338955, 9.511678], [4.752665, 7.924348, 11.09612], [3.167864, 9.509149, 0.004553], [4.756863, 11.092663, 1.588445], [3.166934, 9.510078, 3.17103], [4.752665, 11.092922, 4.75676], [3.168532, 9.508481, 6.342153], [4.752665, 11.092922, 7.927545], [3.166934, 9.510078, 9.513276], [4.756863, 11.092663, 11.09586], [6.338057, 0.001355, 0.004553], [7.919252, 1.585248, 1.588445], [6.338057, 0.001355, 3.171914], [7.92345, 1.584988, 4.75676], [6.338057, 0.001355, 6.342153], [7.92345, 1.584988, 7.927545], [6.338057, 0.001355, 9.512391], [7.919252, 1.585248, 11.09586], [6.338057, 3.168717, 0.004553], [7.92345, 4.753563, 1.588186], [6.338057, 3.16943, 3.172628], [7.922125, 4.754887, 4.758085], [6.338057, 3.170947, 6.342153], [7.922125, 4.754887, 7.926221], [6.338057, 3.16943, 9.511678], [7.92345, 4.753563, 11.09612], [6.338057, 6.338955, 0.004553], [7.92345, 7.924348, 1.588186], [6.338057, 6.338955, 3.174144], [7.922125, 7.923023, 4.758085], [6.338057, 6.338955, 6.342153], [7.922125, 7.923023, 7.926221], [6.338057, 6.338955, 9.510162], [7.92345, 7.924348, 11.09612], [6.338057, 9.509194, 0.004553], [7.919252, 11.092663, 1.588445], [6.338057, 9.508481, 3.172628], [7.92345, 11.092922, 4.75676], [6.338057, 9.506964, 6.342153], [7.92345, 11.092922, 7.927545], [6.338057, 9.508481, 9.511678], [7.919252, 11.092663, 11.09586], [9.537189, 0.001355, 0.004553], [11.079119, 1.597894, 1.601091], [9.50825, 0.001355, 3.17196], [11.091765, 1.585248, 4.760958], [9.508296, 0.001355, 6.342153], [11.091765, 1.585248, 7.923347], [9.50825, 0.001355, 9.512346], [11.079119, 1.597894, 11.083214], [9.50825, 3.168762, 0.004553], [11.091765, 4.757761, 1.588445], [9.50918, 3.167833, 3.17103], [11.092024, 4.753563, 4.75676], [9.507582, 3.16943, 6.342153], [11.092024, 4.753563, 7.927545], [9.50918, 3.167833, 9.513276], [11.091765, 4.757761, 11.09586], [9.508296, 6.338955, 0.004553], [11.091765, 7.92015, 1.588445], [9.507582, 6.338955, 3.172628], [11.092024, 7.924348, 4.75676], [9.506066, 6.338955, 6.342153], [11.092024, 7.924348, 7.927545], [9.507582, 6.338955, 9.511678], [11.091765, 7.92015, 11.09586], [9.50825, 9.509149, 0.004553], [11.079119, 11.080017, 1.601091], [9.50918, 9.510078, 3.17103], [11.091765, 11.092663, 4.760958], [9.507582, 9.508481, 6.342153], [11.091765, 11.092663, 7.923347], [9.50918, 9.510078, 9.513276], [11.079119, 11.080017, 11.083214]]}, "relaxed_by_dft_angstrom": {"symbols": ["Ga", "W", "W", "W", "W", "W", "W", "W", "W", "W", "W", "W", "W", "W", "W", "W", "W", "W", "W", "W", "W", "W", "W", "W", "W", "W", "W", "W", "W", "W", "W", "W", "W", "W", "W", "W", "W", "W", "W", "W", "W", "W", "W", "W", "W", "W", "W", "W", "W", "W", "W", "W", "W", "W", "W", "W", "W", "W", "W", "W", "W", "W", "W", "W", "W", "W", "W", "W", "W", "W", "W", "W", "W", "W", "W", "W", "W", "W", "W", "W", "W", "W", "W", "W", "W", "W", "W", "W", "W", "W", "W", "W", "W", "W", "W", "W", "W", "W", "W", "W", "W", "W", "W", "W", "W", "W", "W", "W", "W", "W", "W", "W", "W", "W", "W", "W", "W", "W", "W", "W", "W", "W", "W", "W", "W", "W", "W", "W"], "cell": [[12.6752, 0.0, 0.0], [0.0, 12.6752, 0.0], [0.0, 0.0, 12.6752]], "positions": [[0.000457, 0.001355, 0.004553], [1.600652, 1.60155, 1.604748], [0.000457, 0.001355, 3.142282], [1.584212, 1.58511, 4.761749], [0.000457, 0.001355, 6.342153], [1.584212, 1.58511, 7.922556], [0.000457, 0.001355, 9.542024], [1.600652, 1.60155, 11.079558], [0.000457, 3.139084, 0.004553], [1.584212, 4.758552, 1.588308], [0.000457, 3.171972, 3.17517], [1.584531, 4.753526, 4.756723], [0.000457, 3.169564, 6.342153], [1.584531, 4.753526, 7.927582], [0.000457, 3.171972, 9.509136], [1.584212, 4.758552, 11.095998], [0.000457, 6.338955, 0.004553], [1.584212, 7.919359, 1.588308], [0.000457, 6.338955, 3.172762], [1.584531, 7.924385, 4.756723], [0.000457, 6.338955, 6.342153], [1.584531, 7.924385, 7.927582], [0.000457, 6.338955, 9.511544], [1.584212, 7.919359, 11.095998], [0.000457, 9.538826, 0.004553], [1.600652, 11.076361, 1.604748], [0.000457, 9.505938, 3.17517], [1.584212, 11.0928, 4.761749], [0.000457, 9.508347, 6.342153], [1.584212, 11.0928, 7.922556], [0.000457, 9.505938, 9.509136], [1.600652, 11.076361, 11.079558], [3.138186, 0.001355, 0.004553], [4.757654, 1.58511, 1.588308], [3.171074, 0.001355, 3.17517], [4.752628, 1.585429, 4.756723], [3.168666, 0.001355, 6.342153], [4.752628, 1.585429, 7.927582], [3.171074, 0.001355, 9.509136], [4.757654, 1.58511, 11.095998], [3.171074, 3.171972, 0.004553], [4.752628, 4.753526, 1.588626], [3.167709, 3.168607, 3.171805], [4.753701, 4.754599, 4.757796], [3.168084, 3.168982, 6.342153], [4.753701, 4.754599, 7.926509], [3.167709, 3.168607, 9.512501], [4.752628, 4.753526, 11.095679], [3.168666, 6.338955, 0.004553], [4.752628, 7.924385, 1.588626], [3.168084, 6.338955, 3.17218], [4.753701, 7.923312, 4.757796], [3.172415, 6.338955, 6.342153], [4.753701, 7.923312, 7.926509], [3.168084, 6.338955, 9.512126], [4.752628, 7.924385, 11.095679], [3.171074, 9.505938, 0.004553], [4.757654, 11.0928, 1.588308], [3.167709, 9.509304, 3.171805], [4.752628, 11.092482, 4.756723], [3.168084, 9.508928, 6.342153], [4.752628, 11.092482, 7.927582], [3.167709, 9.509304, 9.512501], [4.757654, 11.0928, 11.095998], [6.338057, 0.001355, 0.004553], [7.918461, 1.58511, 1.588308], [6.338057, 0.001355, 3.172762], [7.923487, 1.585429, 4.756723], [6.338057, 0.001355, 6.342153], [7.923487, 1.585429, 7.927582], [6.338057, 0.001355, 9.511544], [7.918461, 1.58511, 11.095998], [6.338057, 3.169564, 0.004553], [7.923487, 4.753526, 1.588626], [6.338057, 3.168982, 3.17218], [7.922414, 4.754599, 4.757796], [6.338057, 3.173313, 6.342153], [7.922414, 4.754599, 7.926509], [6.338057, 3.168982, 9.512126], [7.923487, 4.753526, 11.095679], [6.338057, 6.338955, 0.004553], [7.923487, 7.924385, 1.588626], [6.338057, 6.338955, 3.17651], [7.922414, 7.923312, 4.757796], [6.338057, 6.338955, 6.342153], [7.922414, 7.923312, 7.926509], [6.338057, 6.338955, 9.507795], [7.923487, 7.924385, 11.095679], [6.338057, 9.508347, 0.004553], [7.918461, 11.0928, 1.588308], [6.338057, 9.508928, 3.17218], [7.923487, 11.092482, 4.756723], [6.338057, 9.504598, 6.342153], [7.923487, 11.092482, 7.927582], [6.338057, 9.508928, 9.512126], [7.918461, 11.0928, 11.095998], [9.537928, 0.001355, 0.004553], [11.075462, 1.60155, 1.604748], [9.50504, 0.001355, 3.17517], [11.091902, 1.58511, 4.761749], [9.507448, 0.001355, 6.342153], [11.091902, 1.58511, 7.922556], [9.50504, 0.001355, 9.509136], [11.075462, 1.60155, 11.079558], [9.50504, 3.171972, 0.004553], [11.091902, 4.758552, 1.588308], [9.508405, 3.168607, 3.171805], [11.091584, 4.753526, 4.756723], [9.50803, 3.168982, 6.342153], [11.091584, 4.753526, 7.927582], [9.508405, 3.168607, 9.512501], [11.091902, 4.758552, 11.095998], [9.507448, 6.338955, 0.004553], [11.091902, 7.919359, 1.588308], [9.50803, 6.338955, 3.17218], [11.091584, 7.924385, 4.756723], [9.5037, 6.338955, 6.342153], [11.091584, 7.924385, 7.927582], [9.50803, 6.338955, 9.512126], [11.091902, 7.919359, 11.095998], [9.50504, 9.505938, 0.004553], [11.075462, 11.076361, 1.604748], [9.508405, 9.509304, 3.171805], [11.091902, 11.0928, 4.761749], [9.50803, 9.508928, 6.342153], [11.091902, 11.0928, 7.922556], [9.508405, 9.509304, 9.512501], [11.075462, 11.076361, 11.079558]]}}, {"cell": "clean Σ3(111) tilt boundary", "k_mesh": [5, 5, 2], "energy_eV": -998118.0298213629, "stress_GPa": [[3.2011, 0.0045, -0.0], [0.0045, 3.2063, 0.0], [-0.0, 0.0, 0.6049]], "total_site_moment_bohr_magnetons": 0.0, "start_made_by": "relaxation in the learned potential PET-OMat", "start_angstrom": {"symbols": ["W", "W", "W", "W", "W", "W", "W", "W", "W", "W", "W", "W", "W", "W", "W", "W", "W", "W", "W", "W", "W", "W", "W", "W", "W", "W", "W", "W", "W", "W", "W", "W", "W", "W", "W", "W", "W", "W", "W", "W", "W", "W", "W", "W", "W", "W", "W", "W", "W", "W", "W", "W", "W", "W", "W", "W", "W", "W", "W", "W", "W", "W", "W", "W", "W", "W", "W", "W", "W", "W", "W", "W", "W", "W", "W", "W", "W", "W", "W", "W", "W", "W", "W", "W", "W", "W", "W", "W", "W", "W", "W", "W", "W", "W", "W", "W"], "cell": [[8.96272, -0.0, -0.0], [4.48136, 7.761943, -0.0], [-2.24068, 1.293657, 22.683283]], "positions": [[3.373783, 1.951391, 17.48035], [5.614534, 3.245007, 18.725477], [7.855053, 4.538757, 19.48855], [3.374066, 1.951228, 20.377689], [5.614447, 3.245057, 21.345914], [7.854928, 4.538829, 22.229298], [1.132801, 0.657908, 0.478503], [3.373283, 1.95168, 1.361887], [5.613664, 3.245509, 2.330112], [1.132676, 0.65798, 3.219251], [3.373195, 1.95173, 3.982324], [5.613946, 3.245346, 5.227451], [5.614208, 3.245195, 16.236951], [3.373164, 4.539063, 15.473301], [3.37325, 1.951699, 14.583852], [5.613972, 3.245331, 13.614098], [3.37338, 4.538938, 12.741907], [3.373524, 1.95154, 11.819066], [5.614205, 3.245197, 10.888735], [1.132989, 0.657799, 9.965894], [3.373757, 1.951406, 9.093703], [5.614479, 3.245039, 8.123949], [1.133206, 0.657674, 7.2345], [3.373521, 1.951542, 6.47085], [5.614463, 5.832362, 17.48035], [7.855214, 7.125979, 18.725477], [10.095733, 8.419729, 19.48855], [5.614745, 5.832199, 20.377689], [7.855127, 7.126029, 21.345914], [10.095608, 8.419801, 22.229298], [3.373481, 4.538879, 0.478503], [5.613963, 5.832651, 1.361887], [7.854344, 7.126481, 2.330112], [3.373356, 4.538952, 3.219251], [5.613875, 5.832702, 3.982324], [7.854626, 7.126318, 5.227451], [7.854888, 7.126167, 16.236951], [5.613844, 8.420034, 15.473301], [5.61393, 5.83267, 14.583852], [7.854652, 7.126303, 13.614098], [5.61406, 8.419909, 12.741907], [5.614204, 5.832512, 11.819066], [7.854885, 7.126169, 10.888735], [3.373669, 4.538771, 9.965894], [5.614437, 5.832377, 9.093703], [7.855159, 7.12601, 8.123949], [3.373886, 4.538646, 7.2345], [5.614201, 5.832514, 6.47085], [-1.107577, 1.951391, 17.48035], [1.133174, 3.245007, 18.725477], [3.373693, 4.538757, 19.48855], [-1.107294, 1.951228, 20.377689], [1.133087, 3.245057, 21.345914], [3.373568, 4.538829, 22.229298], [5.614161, 0.657908, 0.478503], [7.854642, 1.95168, 1.361887], [10.095024, 3.245509, 2.330112], [5.614036, 0.65798, 3.219251], [7.854555, 1.95173, 3.982324], [10.095306, 3.245346, 5.227451], [1.132848, 3.245195, 16.236951], [7.854524, 4.539063, 15.473301], [7.85461, 1.951699, 14.583852], [1.132612, 3.245331, 13.614098], [7.85474, 4.538938, 12.741907], [7.854884, 1.95154, 11.819066], [1.132845, 3.245197, 10.888735], [5.614349, 0.657799, 9.965894], [7.855117, 1.951406, 9.093703], [1.133119, 3.245039, 8.123949], [5.614566, 0.657674, 7.2345], [7.854881, 1.951542, 6.47085], [1.133103, 5.832362, 17.48035], [3.373854, 7.125979, 18.725477], [5.614373, 8.419729, 19.48855], [1.133386, 5.832199, 20.377689], [3.373767, 7.126029, 21.345914], [5.614248, 8.419801, 22.229298], [7.854841, 4.538879, 0.478503], [10.095322, 5.832651, 1.361887], [12.335704, 7.126481, 2.330112], [7.854716, 4.538952, 3.219251], [10.095235, 5.832702, 3.982324], [12.335986, 7.126318, 5.227451], [3.373528, 7.126167, 16.236951], [10.095204, 8.420034, 15.473301], [10.09529, 5.83267, 14.583852], [3.373292, 7.126303, 13.614098], [10.09542, 8.419909, 12.741907], [10.095564, 5.832512, 11.819066], [3.373525, 7.126169, 10.888735], [7.855029, 4.538771, 9.965894], [10.095797, 5.832377, 9.093703], [3.373799, 7.12601, 8.123949], [7.855245, 4.538646, 7.2345], [10.095561, 5.832514, 6.47085]]}, "relaxed_by_dft_angstrom": {"symbols": ["W", "W", "W", "W", "W", "W", "W", "W", "W", "W", "W", "W", "W", "W", "W", "W", "W", "W", "W", "W", "W", "W", "W", "W", "W", "W", "W", "W", "W", "W", "W", "W", "W", "W", "W", "W", "W", "W", "W", "W", "W", "W", "W", "W", "W", "W", "W", "W", "W", "W", "W", "W", "W", "W", "W", "W", "W", "W", "W", "W", "W", "W", "W", "W", "W", "W", "W", "W", "W", "W", "W", "W", "W", "W", "W", "W", "W", "W", "W", "W", "W", "W", "W", "W", "W", "W", "W", "W", "W", "W", "W", "W", "W", "W", "W", "W"], "cell": [[8.96272, 0.0, 0.0], [4.48136, 7.761943, 0.0], [-2.24068, 1.293657, 22.683283]], "positions": [[3.37345, 1.951583, 17.48807], [5.614173, 3.245215, 18.728719], [7.8549, 4.538845, 19.471028], [3.373553, 1.951524, 20.388191], [5.614162, 3.245222, 21.335154], [7.854886, 4.538853, 22.244527], [1.132843, 0.657884, 0.463274], [3.373567, 1.951516, 1.372647], [5.614177, 3.245213, 2.31961], [1.132829, 0.657892, 3.236773], [3.373556, 1.951522, 3.979082], [5.61428, 3.245154, 5.219731], [5.614155, 3.245226, 16.237531], [3.373458, 4.538893, 15.479676], [3.373469, 1.951572, 14.577424], [5.614112, 3.245251, 13.626086], [3.373487, 4.538876, 12.730171], [3.373558, 1.951521, 11.828872], [5.614171, 3.245217, 10.878929], [1.132883, 0.657861, 9.97763], [3.373617, 1.951486, 9.081715], [5.614261, 3.245165, 8.130377], [1.132911, 0.657844, 7.228125], [3.373575, 1.951511, 6.47027], [5.61413, 5.832555, 17.48807], [7.854853, 7.126187, 18.728719], [10.09558, 8.419817, 19.471028], [5.614233, 5.832495, 20.388191], [7.854842, 7.126193, 21.335154], [10.095566, 8.419825, 22.244527], [3.373523, 4.538855, 0.463274], [5.614247, 5.832487, 1.372647], [7.854857, 7.126185, 2.31961], [3.373509, 4.538863, 3.236773], [5.614236, 5.832494, 3.979082], [7.85496, 7.126125, 5.219731], [7.854835, 7.126198, 16.237531], [5.614138, 8.419864, 15.479676], [5.614149, 5.832544, 14.577424], [7.854792, 7.126222, 13.626086], [5.614167, 8.419848, 12.730171], [5.614238, 5.832492, 11.828872], [7.854851, 7.126188, 10.878929], [3.373563, 4.538832, 9.97763], [5.614297, 5.832458, 9.081715], [7.854941, 7.126136, 8.130377], [3.373591, 4.538816, 7.228125], [5.614255, 5.832483, 6.47027], [-1.10791, 1.951583, 17.48807], [1.132813, 3.245215, 18.728719], [3.37354, 4.538845, 19.471028], [-1.107807, 1.951524, 20.388191], [1.132802, 3.245222, 21.335154], [3.373526, 4.538853, 22.244527], [5.614203, 0.657884, 0.463274], [7.854927, 1.951516, 1.372647], [10.095537, 3.245213, 2.31961], [5.614189, 0.657892, 3.236773], [7.854916, 1.951522, 3.979082], [10.09564, 3.245154, 5.219731], [1.132795, 3.245226, 16.237531], [7.854818, 4.538893, 15.479676], [7.854829, 1.951572, 14.577424], [1.132752, 3.245251, 13.626086], [7.854847, 4.538876, 12.730171], [7.854918, 1.951521, 11.828872], [1.132811, 3.245217, 10.878929], [5.614243, 0.657861, 9.97763], [7.854977, 1.951486, 9.081715], [1.132901, 3.245165, 8.130377], [5.614271, 0.657844, 7.228125], [7.854935, 1.951511, 6.47027], [1.13277, 5.832555, 17.48807], [3.373493, 7.126187, 18.728719], [5.61422, 8.419817, 19.471028], [1.132873, 5.832495, 20.388191], [3.373482, 7.126193, 21.335154], [5.614206, 8.419825, 22.244527], [7.854883, 4.538855, 0.463274], [10.095607, 5.832487, 1.372647], [12.336217, 7.126185, 2.31961], [7.854869, 4.538863, 3.236773], [10.095596, 5.832494, 3.979082], [12.33632, 7.126125, 5.219731], [3.373475, 7.126198, 16.237531], [10.095498, 8.419864, 15.479676], [10.095509, 5.832544, 14.577424], [3.373432, 7.126222, 13.626086], [10.095527, 8.419848, 12.730171], [10.095598, 5.832492, 11.828872], [3.373491, 7.126188, 10.878929], [7.854923, 4.538832, 9.97763], [10.095657, 5.832458, 9.081715], [3.373581, 7.126136, 8.130377], [7.854951, 4.538816, 7.228125], [10.095615, 5.832483, 6.47027]]}}, {"cell": "Σ3(111) tilt boundary with one Ga", "site": "interstitial, 11 neighbours at 2.35–2.87 Å and the next at 3.97", "energy_from_the_grain_eV": -0.863, "k_mesh": [5, 5, 2], "energy_eV": -1001908.3871834769, "stress_GPa": [[1.8727, 0.0005, -0.0028], [0.0005, 1.8733, 0.0016], [-0.0028, 0.0016, -3.1146]], "total_site_moment_bohr_magnetons": 0.0, "start_made_by": "relaxation in the learned potential PET-OMat", "start_angstrom": {"symbols": ["W", "W", "W", "W", "W", "W", "W", "W", "W", "W", "W", "W", "W", "W", "W", "W", "W", "W", "W", "W", "W", "W", "W", "W", "W", "W", "W", "W", "W", "W", "W", "W", "W", "W", "W", "W", "W", "W", "W", "W", "W", "W", "W", "W", "W", "W", "W", "W", "W", "W", "W", "W", "W", "W", "W", "W", "W", "W", "W", "W", "W", "W", "W", "W", "W", "W", "W", "W", "W", "W", "W", "W", "W", "W", "W", "W", "W", "W", "W", "W", "W", "W", "W", "W", "W", "W", "W", "W", "W", "W", "W", "W", "W", "W", "W", "W", "Ga"], "cell": [[8.96272, 0.0, 0.0], [4.48136, 7.761943, 0.0], [-2.24068, 1.293657, 22.683283]], "positions": [[3.366233, 1.957862, 17.487457], [5.60584, 3.252706, 18.721021], [7.843152, 4.544487, 19.442616], [3.365949, 1.959073, 20.3647], [5.605821, 3.252718, 21.310851], [7.839855, 4.542318, 22.198463], [1.127729, 0.663517, 0.431603], [3.36523, 1.938775, 1.326195], [5.631392, 3.237954, 2.251795], [1.124609, 0.665318, 3.219227], [3.365993, 1.972217, 3.95819], [5.68627, 3.20627, 5.22418], [5.608522, 3.251159, 16.245129], [3.366952, 4.545329, 15.507927], [3.366649, 1.956668, 14.605347], [5.609816, 3.250412, 13.655383], [3.367045, 4.545276, 12.789553], [3.367002, 1.950864, 11.87065], [5.615577, 3.247085, 10.930205], [1.129976, 0.662219, 10.016986], [3.366932, 1.938553, 9.137208], [5.631599, 3.237836, 8.208133], [1.126559, 0.664191, 7.25344], [3.366352, 1.972488, 6.498594], [5.607404, 5.839686, 17.487457], [7.842326, 7.1361, 18.718395], [10.087141, 8.43119, 19.442616], [5.606215, 5.839326, 20.3647], [7.839013, 7.138012, 21.305994], [10.087371, 8.43513, 22.198463], [3.365081, 4.546409, 0.316252], [5.623434, 5.850098, 1.326195], [7.846758, 7.133542, 2.310847], [3.364875, 4.546528, 2.887371], [5.594853, 5.832717, 3.95819], [7.847908, 7.132877, 5.222389], [7.847926, 7.132867, 16.242291], [5.607139, 8.426586, 15.500026], [5.608647, 5.839922, 14.605347], [7.848113, 7.132758, 13.649098], [5.607789, 8.426211, 12.762208], [5.613851, 5.842519, 11.87065], [7.848378, 7.132606, 10.916023], [3.366668, 4.545493, 10.128023], [5.624475, 5.848734, 9.137208], [7.848187, 7.132716, 8.148457], [3.365898, 4.545938, 7.579583], [5.594798, 5.83227, 6.498594], [-1.114984, 1.958347, 17.486936], [1.124967, 3.247685, 18.720136], [3.368533, 4.544416, 19.442715], [-1.116459, 1.9592, 20.364765], [1.124391, 3.244364, 21.306384], [3.372087, 4.542363, 22.198566], [5.602904, 0.663492, 0.431395], [7.846511, 1.959055, 1.346004], [10.062151, 3.23809, 2.251592], [5.606087, 0.665447, 3.219245], [7.847067, 1.958733, 3.971978], [10.010096, 3.205973, 5.223784], [1.123877, 3.251659, 16.244767], [7.847097, 4.545519, 15.499636], [7.848293, 1.958026, 14.602068], [1.123654, 3.250476, 13.655162], [7.848156, 4.545378, 12.762172], [7.848512, 1.9579, 11.864675], [1.118297, 3.24703, 10.929966], [5.603941, 0.662294, 10.017462], [7.848119, 1.958125, 9.116863], [1.101522, 3.23775, 8.207611], [5.606213, 0.664449, 7.253951], [7.847337, 1.958578, 6.487839], [1.125048, 5.839693, 17.481208], [3.369751, 7.135767, 18.720136], [5.605876, 8.427314, 19.451889], [1.124569, 5.83997, 20.328852], [3.372341, 7.137926, 21.306384], [5.605954, 8.427269, 22.21599], [7.846698, 4.549857, 0.431395], [10.069721, 5.850113, 1.325811], [12.328013, 7.16268, 2.251592], [7.846597, 4.546123, 3.219245], [10.09914, 5.833128, 3.958555], [12.329801, 7.223819, 5.223784], [3.365766, 7.134724, 16.244767], [10.088221, 8.427258, 15.499636], [10.087562, 5.839813, 14.60435], [3.36668, 7.13551, 13.655162], [10.088872, 8.426413, 12.762172], [10.082953, 5.842473, 11.870785], [3.366985, 7.141871, 10.929966], [7.848253, 4.549557, 10.017462], [10.072039, 5.848774, 9.138049], [3.366634, 7.161039, 8.207611], [7.847522, 4.546512, 7.253951], [10.100959, 5.832077, 6.499557], [3.366565, 4.545553, 5.227631]]}, "relaxed_by_dft_angstrom": {"symbols": ["W", "W", "W", "W", "W", "W", "W", "W", "W", "W", "W", "W", "W", "W", "W", "W", "W", "W", "W", "W", "W", "W", "W", "W", "W", "W", "W", "W", "W", "W", "W", "W", "W", "W", "W", "W", "W", "W", "W", "W", "W", "W", "W", "W", "W", "W", "W", "W", "W", "W", "W", "W", "W", "W", "W", "W", "W", "W", "W", "W", "W", "W", "W", "W", "W", "W", "W", "W", "W", "W", "W", "W", "W", "W", "W", "W", "W", "W", "W", "W", "W", "W", "W", "W", "W", "W", "W", "W", "W", "W", "W", "W", "W", "W", "W", "W", "Ga"], "cell": [[8.96272, 0.0, 0.0], [4.48136, 7.761943, 0.0], [-2.24068, 1.293657, 22.683283]], "positions": [[3.364022, 1.957172, 17.486715], [5.605571, 3.252862, 18.721263], [7.843895, 4.544049, 19.43445], [3.366673, 1.958976, 20.356319], [5.606233, 3.25248, 21.310405], [7.841139, 4.54263, 22.190415], [1.12955, 0.662465, 0.42864], [3.365708, 1.940218, 1.324332], [5.630417, 3.238517, 2.245332], [1.123063, 0.666211, 3.208622], [3.365582, 1.97719, 3.962086], [5.681417, 3.209073, 5.226763], [5.609538, 3.250572, 16.248875], [3.36731, 4.545122, 15.515151], [3.365776, 1.955691, 14.613055], [5.609524, 3.25058, 13.659536], [3.367004, 4.545299, 12.794589], [3.366783, 1.952178, 11.872466], [5.615484, 3.247139, 10.93726], [1.131722, 0.661211, 10.021806], [3.366472, 1.942197, 9.141173], [5.630209, 3.238637, 8.215248], [1.12364, 0.665877, 7.261672], [3.366764, 1.973903, 6.498444], [5.606897, 5.841946, 17.486715], [7.839163, 7.137926, 18.710758], [10.087892, 8.430766, 19.43445], [5.60666, 5.838747, 20.356319], [7.841877, 7.136359, 21.303215], [10.087743, 8.433863, 22.190415], [3.365569, 4.546128, 0.325444], [5.622423, 5.848962, 1.324332], [7.847067, 7.133362, 2.306527], [3.365714, 4.546044, 2.878782], [5.590341, 5.830585, 3.962086], [7.847298, 7.133229, 5.224387], [7.850441, 7.131415, 16.241364], [5.607411, 8.426429, 15.509243], [5.609057, 5.841167, 14.613055], [7.847857, 7.132907, 13.653149], [5.608029, 8.426072, 12.769765], [5.612602, 5.842051, 11.872466], [7.847933, 7.132863, 10.921618], [3.366863, 4.545381, 10.122265], [5.621091, 5.847312, 9.141173], [7.847848, 7.132911, 8.15092], [3.366807, 4.545413, 7.574015], [5.593779, 5.831205, 6.498444], [-1.113749, 1.957635, 17.485645], [1.125409, 3.244021, 18.711924], [3.36841, 4.544487, 19.435209], [-1.116941, 1.959477, 20.356193], [1.124864, 3.24658, 21.303345], [3.371505, 4.542701, 22.190498], [5.601659, 0.662426, 0.428464], [7.846978, 1.958785, 1.340098], [10.063608, 3.238591, 2.245111], [5.60838, 0.666278, 3.208644], [7.847235, 1.958637, 3.969813], [10.012829, 3.20908, 5.226081], [1.123376, 3.253626, 16.242691], [7.846904, 4.545452, 15.507049], [7.848478, 1.957919, 14.605941], [1.123513, 3.25071, 13.65644], [7.847474, 4.546366, 12.769117], [7.847756, 1.958336, 11.864549], [1.117593, 3.247131, 10.937079], [5.60151, 0.661345, 10.021338], [7.848099, 1.958138, 9.123573], [1.103169, 3.238485, 8.215115], [5.609478, 0.665736, 7.262272], [7.847693, 1.958373, 6.488702], [1.124797, 5.839838, 17.480531], [3.373146, 7.137216, 18.711924], [5.605779, 8.42737, 19.445499], [1.12444, 5.840044, 20.322376], [3.370658, 7.136409, 21.303345], [5.606283, 8.42708, 22.20506], [7.846998, 4.551468, 0.428464], [10.07162, 5.849016, 1.323959], [12.328309, 7.161167, 2.245111], [7.847023, 4.543721, 3.208644], [10.103541, 5.830587, 3.962024], [12.328477, 7.219899, 5.226081], [3.363812, 7.134175, 16.242691], [10.088181, 8.427459, 15.507049], [10.08669, 5.840316, 14.611306], [3.366405, 7.135514, 13.65644], [10.087675, 8.426508, 12.769117], [10.083233, 5.842312, 11.871749], [3.366545, 7.14243, 10.937079], [7.84786, 4.552137, 10.021338], [10.074952, 5.847092, 9.140954], [3.366821, 7.159245, 8.215115], [7.848041, 4.543041, 7.262272], [10.102166, 5.83138, 6.498319], [3.365649, 4.546082, 5.225981]]}}, {"cell": "Σ3(111) tilt boundary with one Ga", "site": "in place of one W, 0.1 Å from site 1, with like sites only 2.49 Å apart, 11 neighbours at 2.47–2.97 Å and the next at 4.21", "energy_from_the_grain_eV": -0.857, "k_mesh": [5, 5, 2], "energy_eV": -991511.2369749483, "stress_GPa": [[3.5853, 0.004, 0.0004], [0.004, 3.5899, -0.0003], [0.0004, -0.0003, 1.3076]], "total_site_moment_bohr_magnetons": 0.0, "start_made_by": "relaxation in the learned potential PET-OMat", "start_angstrom": {"symbols": ["W", "Ga", "W", "W", "W", "W", "W", "W", "W", "W", "W", "W", "W", "W", "W", "W", "W", "W", "W", "W", "W", "W", "W", "W", "W", "W", "W", "W", "W", "W", "W", "W", "W", "W", "W", "W", "W", "W", "W", "W", "W", "W", "W", "W", "W", "W", "W", "W", "W", "W", "W", "W", "W", "W", "W", "W", "W", "W", "W", "W", "W", "W", "W", "W", "W", "W", "W", "W", "W", "W", "W", "W", "W", "W", "W", "W", "W", "W", "W", "W", "W", "W", "W", "W", "W", "W", "W", "W", "W", "W", "W", "W", "W", "W", "W", "W"], "cell": [[8.96272, 0.0, 0.0], [4.48136, 7.761943, 0.0], [-2.24068, 1.293657, 22.683283]], "positions": [[3.363262, 1.948265, 17.465487], [5.617157, 3.247933, 18.816998], [7.880443, 4.557217, 19.46315], [3.400725, 1.970915, 20.358269], [5.614673, 3.249369, 21.365184], [7.8576, 4.543739, 22.233656], [1.135804, 0.660616, 0.462081], [3.374323, 1.952064, 1.366795], [5.61473, 3.249335, 2.315415], [1.132684, 0.662417, 3.232937], [3.374712, 1.955777, 3.979208], [5.61521, 3.249058, 5.222593], [5.614808, 3.24929, 16.340951], [3.389242, 4.534222, 15.509645], [3.381255, 1.959725, 14.590669], [5.614916, 3.249229, 13.66062], [3.376979, 4.541302, 12.74487], [3.37674, 1.95659, 11.842216], [5.615213, 3.249057, 10.894204], [1.134098, 0.661601, 9.986929], [3.374806, 1.95565, 9.089829], [5.614942, 3.249214, 8.140827], [1.133601, 0.661887, 7.235383], [3.374151, 1.955753, 6.47397], [5.615756, 5.849699, 17.465487], [7.86101, 7.127074, 18.731536], [10.096287, 8.395172, 19.46315], [5.614873, 5.80593, 20.358269], [7.849093, 7.133954, 21.334538], [10.096538, 8.421693, 22.233656], [3.374618, 4.542665, 0.454614], [5.617997, 5.838221, 1.366795], [7.856005, 7.129964, 2.319481], [3.374411, 4.542783, 3.232448], [5.614975, 5.836028, 3.979208], [7.856376, 7.129749, 5.222886], [7.848604, 7.134236, 16.244475], [5.615049, 8.42378, 15.480281], [5.614827, 5.828387, 14.590669], [7.857746, 7.128958, 13.63745], [5.615257, 8.42366, 12.73932], [5.615286, 5.833864, 11.842216], [7.856292, 7.129797, 10.889349], [3.375104, 4.542384, 9.989268], [5.615131, 5.836009, 9.089829], [7.855899, 7.130025, 8.139122], [3.374003, 4.543019, 7.235259], [5.614716, 5.836525, 6.47397], [-1.09532, 1.948755, 17.466366], [1.133668, 3.254568, 18.731241], [3.34995, 4.556906, 19.461804], [-1.133413, 1.97075, 20.358297], [1.133911, 3.241578, 21.334413], [3.37298, 4.543609, 22.233743], [5.613413, 0.660574, 0.462305], [7.85572, 1.955499, 1.374618], [10.097222, 3.249363, 2.315512], [5.61609, 0.662479, 3.232998], [7.85618, 1.955233, 3.986152], [10.097564, 3.249026, 5.222599], [1.133067, 3.241657, 16.24442], [7.840478, 4.534421, 15.508467], [7.848687, 1.959559, 14.591034], [1.133725, 3.251519, 13.637544], [7.853468, 4.541336, 12.74468], [7.854007, 1.956489, 11.842652], [1.134048, 3.249469, 10.889421], [5.615111, 0.66221, 9.989262], [7.855468, 1.955644, 9.091659], [1.133826, 3.249426, 8.139366], [5.614385, 0.661914, 7.235592], [7.85506, 1.95588, 6.478431], [1.134029, 5.83627, 17.46623], [3.369666, 7.127432, 18.731241], [5.615086, 8.423758, 19.464959], [1.134027, 5.83627, 20.384622], [3.381039, 7.133717, 21.334413], [5.615196, 8.423695, 22.217759], [7.856005, 4.544856, 0.462305], [10.093401, 5.838202, 1.366749], [12.337312, 7.129312, 2.315512], [7.855694, 4.541586, 3.232998], [10.097321, 5.83594, 3.979146], [12.337775, 7.129185, 5.222599], [3.380548, 7.134409, 16.24442], [10.096047, 8.441181, 15.508467], [10.096624, 5.836342, 14.593172], [3.372337, 7.128907, 13.637544], [10.096554, 8.426475, 12.74468], [10.096771, 5.836257, 11.841235], [3.374274, 7.129653, 10.889421], [7.855437, 4.542568, 9.989262], [10.096547, 5.836386, 9.089951], [3.3742, 7.129867, 8.139366], [7.855329, 4.543344, 7.235592], [10.09585, 5.836789, 6.473839]]}, "relaxed_by_dft_angstrom": {"symbols": ["W", "Ga", "W", "W", "W", "W", "W", "W", "W", "W", "W", "W", "W", "W", "W", "W", "W", "W", "W", "W", "W", "W", "W", "W", "W", "W", "W", "W", "W", "W", "W", "W", "W", "W", "W", "W", "W", "W", "W", "W", "W", "W", "W", "W", "W", "W", "W", "W", "W", "W", "W", "W", "W", "W", "W", "W", "W", "W", "W", "W", "W", "W", "W", "W", "W", "W", "W", "W", "W", "W", "W", "W", "W", "W", "W", "W", "W", "W", "W", "W", "W", "W", "W", "W", "W", "W", "W", "W", "W", "W", "W", "W", "W", "W", "W", "W"], "cell": [[8.96272, 0.0, 0.0], [4.48136, 7.761943, 0.0], [-2.24068, 1.293657, 22.683283]], "positions": [[3.379997, 1.958674, 17.4581], [5.615012, 3.249173, 18.839803], [7.879283, 4.556268, 19.467291], [3.396837, 1.968303, 20.344366], [5.615149, 3.249094, 21.383215], [7.855167, 4.542446, 22.23615], [1.135423, 0.660836, 0.461674], [3.374481, 1.953785, 1.363417], [5.613751, 3.249901, 2.3169], [1.13337, 0.662021, 3.221265], [3.374441, 1.953505, 3.975704], [5.615661, 3.248798, 5.228807], [5.615, 3.249179, 16.370359], [3.378057, 4.540679, 15.511275], [3.381496, 1.959477, 14.596337], [5.615106, 3.249118, 13.661694], [3.379114, 4.540069, 12.745004], [3.377415, 1.957057, 11.844412], [5.614677, 3.249366, 10.898832], [1.133989, 0.661664, 9.987152], [3.375132, 1.955837, 9.090988], [5.615115, 3.249113, 8.143595], [1.134071, 0.661616, 7.239069], [3.374766, 1.955265, 6.471772], [5.615109, 5.830001, 17.4581], [7.876948, 7.117872, 18.726048], [10.096529, 8.396652, 19.467291], [5.61519, 5.810604, 20.344366], [7.841861, 7.138129, 21.328651], [10.096442, 8.424447, 22.23615], [3.374554, 4.542702, 0.455476], [5.616585, 5.837223, 1.363417], [7.85578, 7.130093, 2.312435], [3.374608, 4.542671, 3.230306], [5.616808, 5.837398, 3.975704], [7.855853, 7.130051, 5.228471], [7.846908, 7.135215, 16.243036], [5.615003, 8.423807, 15.481006], [5.615163, 5.828302, 14.596337], [7.857022, 7.129376, 13.638241], [5.615072, 8.423767, 12.742881], [5.615219, 5.833047, 11.844412], [7.856347, 7.129766, 10.891751], [3.374226, 4.542891, 9.990136], [5.615134, 5.835633, 9.090988], [7.855468, 7.130274, 8.140575], [3.374691, 4.542623, 7.237456], [5.615446, 5.836236, 6.471772], [-1.112364, 1.958596, 17.457962], [1.133722, 3.273462, 18.726139], [3.351013, 4.556293, 19.467454], [-1.129177, 1.968303, 20.344423], [1.133803, 3.232984, 21.328559], [3.375189, 4.542335, 22.236094], [5.613575, 0.660921, 0.4618], [7.856011, 1.955331, 1.372909], [10.097983, 3.249796, 2.316443], [5.615791, 0.662201, 3.221591], [7.856034, 1.955318, 3.986029], [10.096209, 3.248663, 5.227108], [1.133898, 3.238759, 16.243136], [7.852151, 4.540688, 15.5114], [7.848618, 1.959599, 14.596525], [1.133676, 3.250658, 13.63818], [7.851068, 4.540029, 12.744788], [7.852818, 1.957175, 11.844843], [1.134075, 3.249985, 10.89177], [5.614904, 0.661415, 9.990362], [7.855135, 1.955837, 9.094874], [1.133782, 3.248757, 8.141588], [5.614832, 0.661742, 7.237758], [7.85552, 1.955615, 6.478937], [1.133913, 5.836336, 17.487923], [3.353332, 7.117938, 18.726139], [5.615183, 8.423702, 19.419577], [1.133769, 5.83642, 20.407889], [3.388427, 7.138107, 21.328559], [5.615234, 8.423673, 22.204963], [7.855786, 4.544543, 0.4618], [10.095183, 5.837174, 1.363538], [12.337317, 7.128438, 2.316443], [7.855785, 4.541984, 3.221591], [10.094959, 5.837303, 3.975578], [12.337412, 7.13054, 5.227108], [3.383473, 7.135138, 16.243136], [10.096456, 8.427939, 15.5114], [10.096321, 5.836517, 14.58326], [3.373058, 7.129381, 13.63818], [10.096486, 8.429206, 12.744788], [10.09632, 5.836517, 11.843754], [3.37384, 7.129372, 10.89177], [7.856022, 4.543144, 9.990362], [10.096559, 5.836379, 9.091369], [3.374757, 7.130239, 8.141588], [7.855703, 4.543043, 7.237758], [10.096261, 5.836551, 6.471881]]}}, {"cell": "Σ3(111) tilt boundary with one Ga", "site": "in place of one W, 0.1 Å from site 2, 13 neighbours at 2.71–3.21 Å and the next at 3.95", "energy_from_the_grain_eV": -0.523, "k_mesh": [5, 5, 2], "energy_eV": -991510.908000784, "stress_GPa": [[3.2955, 0.0018, 0.0002], [0.0018, 3.2977, -0.0001], [0.0002, -0.0001, 0.5148]], "total_site_moment_bohr_magnetons": 0.0, "start_made_by": "relaxation in the learned potential PET-OMat", "start_angstrom": {"symbols": ["W", "W", "W", "W", "W", "W", "W", "W", "W", "Ga", "W", "W", "W", "W", "W", "W", "W", "W", "W", "W", "W", "W", "W", "W", "W", "W", "W", "W", "W", "W", "W", "W", "W", "W", "W", "W", "W", "W", "W", "W", "W", "W", "W", "W", "W", "W", "W", "W", "W", "W", "W", "W", "W", "W", "W", "W", "W", "W", "W", "W", "W", "W", "W", "W", "W", "W", "W", "W", "W", "W", "W", "W", "W", "W", "W", "W", "W", "W", "W", "W", "W", "W", "W", "W", "W", "W", "W", "W", "W", "W", "W", "W", "W", "W", "W", "W"], "cell": [[8.96272, 0.0, 0.0], [4.48136, 7.761943, 0.0], [-2.24068, 1.293657, 22.683283]], "positions": [[3.37508, 1.954719, 17.494251], [5.619307, 3.246692, 18.73455], [7.856949, 4.541818, 19.481325], [3.375928, 1.958042, 20.397647], [5.611081, 3.251443, 21.338689], [7.857264, 4.546317, 22.256048], [1.135727, 0.66066, 0.435303], [3.355015, 1.942981, 1.381148], [5.617257, 3.247876, 2.319674], [1.137198, 0.659812, 3.343675], [3.396812, 1.966411, 3.987001], [5.614898, 3.249239, 5.21921], [5.613575, 3.250003, 16.242166], [3.37317, 4.543501, 15.483311], [3.373457, 1.95579, 14.581145], [5.614003, 3.249756, 13.628995], [3.373359, 4.543392, 12.732402], [3.373426, 1.955936, 11.830721], [5.613994, 3.249761, 10.880255], [1.132526, 0.662509, 9.980366], [3.373332, 1.956263, 9.082665], [5.613819, 3.249862, 8.125243], [1.131762, 0.662948, 7.237027], [3.371085, 1.955765, 6.473474], [5.616075, 5.836238, 17.494251], [7.857083, 7.129341, 18.737098], [10.097876, 8.423218, 19.481325], [5.613623, 5.833842, 20.397647], [7.857088, 7.129338, 21.344656], [10.094137, 8.420696, 22.256048], [3.376253, 4.541721, 0.46683], [5.616209, 5.859484, 1.381148], [7.866365, 7.123983, 2.331861], [3.386483, 4.535814, 3.238923], [5.616816, 5.811571, 3.987001], [7.859553, 7.127915, 5.204481], [7.854512, 7.130826, 16.244202], [5.613855, 8.42447, 15.483822], [5.614337, 5.837108, 14.581145], [7.854757, 7.130684, 13.629721], [5.614144, 8.424303, 12.733169], [5.614196, 5.837062, 11.830721], [7.854869, 7.130619, 10.879884], [3.373584, 4.543262, 9.978218], [5.613864, 5.836978, 9.082665], [7.854953, 7.130571, 8.128429], [3.373586, 4.54326, 7.23108], [5.613173, 5.839175, 6.473474], [-1.106268, 1.955076, 17.493774], [1.132248, 3.246737, 18.73467], [3.375553, 4.542124, 19.473306], [-1.105394, 1.954573, 20.406284], [1.14025, 3.251477, 21.338882], [3.376117, 4.541798, 22.268155], [5.616778, 0.661154, 0.466658], [7.878289, 1.942469, 1.381121], [10.098173, 3.25766, 2.33373], [5.616462, 0.673258, 3.238257], [7.838164, 1.965635, 3.98565], [10.096885, 3.253798, 5.206214], [1.132811, 3.250031, 16.242202], [7.85449, 4.543539, 15.483723], [7.854742, 1.956064, 14.580476], [1.132598, 3.249897, 13.629181], [7.854895, 4.543432, 12.732436], [7.854899, 1.955974, 11.830648], [1.132646, 3.249961, 10.87978], [5.613941, 0.662855, 9.978247], [7.854265, 1.956339, 9.082613], [1.132181, 3.250698, 8.128642], [5.613428, 0.664216, 7.230708], [7.85564, 1.955546, 6.472262], [1.134045, 5.83626, 17.494193], [3.375738, 7.132578, 18.73467], [5.616044, 8.423205, 19.481412], [1.138184, 5.833871, 20.397682], [3.375636, 7.123278, 21.338882], [5.620499, 8.420633, 22.256085], [7.857185, 4.541652, 0.466658], [10.098306, 5.835371, 1.383147], [12.330602, 7.124342, 2.33373], [7.846545, 4.535874, 3.238257], [10.09746, 5.835859, 3.984523], [12.333303, 7.127387, 5.206214], [3.373168, 7.130444, 16.242202], [10.095157, 8.424488, 15.483723], [10.095198, 5.837165, 14.581149], [3.373179, 7.130695, 13.629181], [10.095452, 8.424192, 12.732436], [10.095499, 5.836991, 11.830391], [3.373146, 7.130621, 10.87978], [7.854293, 4.543258, 9.978247], [10.09508, 5.837233, 9.08181], [3.372276, 7.130656, 8.128642], [7.852857, 4.543022, 7.230708], [10.094243, 5.837716, 6.467812]]}, "relaxed_by_dft_angstrom": {"symbols": ["W", "W", "W", "W", "W", "W", "W", "W", "W", "Ga", "W", "W", "W", "W", "W", "W", "W", "W", "W", "W", "W", "W", "W", "W", "W", "W", "W", "W", "W", "W", "W", "W", "W", "W", "W", "W", "W", "W", "W", "W", "W", "W", "W", "W", "W", "W", "W", "W", "W", "W", "W", "W", "W", "W", "W", "W", "W", "W", "W", "W", "W", "W", "W", "W", "W", "W", "W", "W", "W", "W", "W", "W", "W", "W", "W", "W", "W", "W", "W", "W", "W", "W", "W", "W", "W", "W", "W", "W", "W", "W", "W", "W", "W", "W", "W", "W"], "cell": [[8.96272, 0.0, 0.0], [4.48136, 7.761943, 0.0], [-2.24068, 1.293657, 22.683283]], "positions": [[3.374538, 1.952714, 17.494186], [5.623459, 3.244296, 18.727827], [7.857217, 4.544167, 19.486585], [3.375829, 1.959639, 20.390309], [5.610507, 3.251773, 21.339126], [7.85713, 4.546248, 22.245362], [1.135112, 0.661015, 0.434653], [3.349562, 1.939424, 1.379651], [5.616624, 3.248242, 2.316241], [1.135346, 0.66088, 3.309868], [3.406827, 1.972973, 3.988224], [5.615348, 3.248979, 5.198343], [5.610818, 3.251594, 16.239048], [3.373695, 4.543197, 15.481142], [3.373175, 1.955267, 14.582394], [5.613635, 3.249968, 13.625638], [3.373099, 4.543542, 12.736427], [3.372062, 1.955122, 11.83095], [5.613785, 3.249881, 10.884892], [1.132593, 0.66247, 9.973306], [3.376295, 1.957601, 9.090169], [5.613862, 3.249837, 8.112625], [1.132546, 0.662497, 7.25497], [3.365979, 1.951307, 6.47776], [5.617541, 5.83771, 17.494186], [7.856979, 7.129401, 18.731888], [10.095977, 8.421812, 19.486585], [5.61219, 5.833129, 20.390309], [7.8571, 7.129331, 21.346108], [10.094131, 8.420847, 22.245362], [3.376577, 4.541534, 0.469605], [5.616562, 5.865984, 1.379651], [7.868375, 7.122822, 2.336605], [3.379564, 4.539809, 3.221743], [5.616142, 5.799617, 3.988224], [7.852633, 7.13191, 5.22256], [7.855044, 7.130519, 16.240335], [5.612901, 8.42502, 15.484171], [5.614648, 5.837613, 14.582394], [7.854783, 7.130669, 13.630154], [5.613416, 8.424723, 12.737239], [5.614218, 5.83865, 11.83095], [7.855814, 7.130074, 10.885757], [3.375934, 4.541905, 9.978526], [5.614187, 5.833744, 9.090169], [7.855609, 7.130192, 8.134788], [3.37325, 4.543455, 7.235207], [5.614481, 5.845825, 6.47776], [-1.106929, 1.955459, 17.505657], [1.127807, 3.243951, 18.728151], [3.37549, 4.542161, 19.468849], [-1.105521, 1.954645, 20.396892], [1.140992, 3.251742, 21.339258], [3.375905, 4.541922, 22.265794], [5.616534, 0.661829, 0.469539], [7.883505, 1.939458, 1.379483], [10.097853, 3.261147, 2.336382], [5.6164, 0.665457, 3.221989], [7.82614, 1.972577, 3.987829], [10.09673, 3.245509, 5.221827], [1.13611, 3.252115, 16.239535], [7.854465, 4.54202, 15.483232], [7.854735, 1.956068, 14.584808], [1.132939, 3.250113, 13.627896], [7.854743, 4.542823, 12.736608], [7.855841, 1.955429, 11.831007], [1.132741, 3.251219, 10.885947], [5.614077, 0.665477, 9.978519], [7.851936, 1.957684, 9.090483], [1.132822, 3.250881, 8.134349], [5.614363, 0.66221, 7.235909], [7.862453, 1.951612, 6.476951], [1.131533, 5.83771, 17.492783], [3.375932, 7.137817, 18.728151], [5.618227, 8.421945, 19.487081], [1.139554, 5.83308, 20.390316], [3.375777, 7.122503, 21.339258], [5.620224, 8.420792, 22.245633], [7.856478, 4.541527, 0.469539], [10.097802, 5.835662, 1.36811], [12.327423, 7.122875, 2.336382], [7.853269, 4.539829, 3.221989], [10.098063, 5.835511, 3.995982], [12.340404, 7.131666, 5.221827], [3.373013, 7.126545, 16.239535], [10.09646, 8.425269, 15.483232], [10.094481, 5.837579, 14.580838], [3.373161, 7.130292, 13.627896], [10.095903, 8.424627, 12.736608], [10.095147, 5.837194, 11.82985], [3.372105, 7.12991, 10.885947], [7.852091, 4.541831, 9.978519], [10.095435, 5.837028, 9.089476], [3.372437, 7.130009, 8.134349], [7.855063, 4.543217, 7.235909], [10.095094, 5.837225, 6.47717]]}}, {"cell": "clean Σ5(310) tilt boundary", "k_mesh": [4, 3, 2], "energy_eV": -1122879.6833611936, "stress_GPa": [[5.3505, -0.0, -0.0], [-0.0, 3.3657, -0.0], [-0.0, -0.0, 0.2856]], "total_site_moment_bohr_magnetons": 0.0, "start_made_by": "relaxation in the learned potential PET-OMat", "start_angstrom": {"symbols": ["W", "W", "W", "W", "W", "W", "W", "W", "W", "W", "W", "W", "W", "W", "W", "W", "W", "W", "W", "W", "W", "W", "W", "W", "W", "W", "W", "W", "W", "W", "W", "W", "W", "W", "W", "W", "W", "W", "W", "W", "W", "W", "W", "W", "W", "W", "W", "W", "W", "W", "W", "W", "W", "W", "W", "W", "W", "W", "W", "W", "W", "W", "W", "W", "W", "W", "W", "W", "W", "W", "W", "W", "W", "W", "W", "W", "W", "W", "W", "W", "W", "W", "W", "W", "W", "W", "W", "W", "W", "W", "W", "W", "W", "W", "W", "W", "W", "W", "W", "W", "W", "W", "W", "W", "W", "W", "W", "W"], "cell": [[9.5064, 0.0, 0.0], [0.0, 10.020625, -0.0], [0.0, 0.0, 18.675206]], "positions": [[2.373036, 4.049415, 14.532093], [3.667235, 2.016267, 15.774028], [3.725442, 5.015273, 16.673245], [2.123932, 3.023642, 17.701114], [0.545757, 0.999343, 0.038928], [3.714557, 4.023416, 1.012449], [2.123932, 1.999118, 2.02547], [2.141042, 5.017799, 3.053339], [3.667235, 3.006492, 3.952556], [1.078836, 2.016267, 13.290159], [2.605029, 0.00496, 12.390942], [2.622139, 3.023642, 11.363073], [1.031514, 0.999343, 10.350052], [8.953514, 9.033728, 9.376531], [2.622139, 1.999118, 8.363511], [1.020629, 0.007487, 7.335642], [1.078836, 3.006492, 6.436425], [2.373036, 0.973344, 5.19449], [3.957436, 9.059728, 14.532093], [5.251635, 7.02658, 15.774028], [5.309842, 0.00496, 16.673245], [3.708332, 8.033954, 17.701114], [2.130157, 6.009656, 0.038928], [5.298957, 9.033728, 1.012449], [3.708332, 7.00943, 2.02547], [3.725442, 0.007487, 3.053339], [5.251635, 8.016805, 3.952556], [2.663236, 7.02658, 13.290159], [4.189429, 5.015273, 12.390942], [4.206539, 8.033954, 11.363073], [2.615914, 6.009656, 10.350052], [1.031514, 4.023416, 9.376531], [4.206539, 7.00943, 8.363511], [2.605029, 5.017799, 7.335642], [2.663236, 8.016805, 6.436425], [3.957436, 5.983657, 5.19449], [5.541836, 4.049415, 14.532093], [6.836035, 2.016267, 15.774028], [6.894242, 5.015273, 16.673245], [5.292732, 3.023642, 17.701114], [3.714557, 0.999343, 0.038928], [6.883357, 4.023416, 1.012449], [5.292732, 1.999118, 2.02547], [5.309842, 5.017799, 3.053339], [6.836035, 3.006492, 3.952556], [4.247636, 2.016267, 13.290159], [5.773829, 0.00496, 12.390942], [5.790939, 3.023642, 11.363073], [4.200314, 0.999343, 10.350052], [2.615914, 9.033728, 9.376531], [5.790939, 1.999118, 8.363511], [4.189429, 0.007487, 7.335642], [4.247636, 3.006492, 6.436425], [5.541836, 0.973344, 5.19449], [7.126236, 9.059728, 14.532093], [8.420435, 7.02658, 15.774028], [8.478642, 0.00496, 16.673245], [6.877132, 8.033954, 17.701114], [5.298957, 6.009656, 0.038928], [8.467757, 9.033728, 1.012449], [6.877132, 7.00943, 2.02547], [6.894242, 0.007487, 3.053339], [8.420435, 8.016805, 3.952556], [5.832036, 7.02658, 13.290159], [7.358229, 5.015273, 12.390942], [7.375339, 8.033954, 11.363073], [5.784714, 6.009656, 10.350052], [4.200314, 4.023416, 9.376531], [7.375339, 7.00943, 8.363511], [5.773829, 5.017799, 7.335642], [5.832036, 8.016805, 6.436425], [7.126236, 5.983657, 5.19449], [8.710636, 4.049415, 14.532093], [0.498435, 2.016267, 15.774028], [0.556642, 5.015273, 16.673245], [8.461532, 3.023642, 17.701114], [6.883357, 0.999343, 0.038928], [0.545757, 4.023416, 1.012449], [8.461532, 1.999118, 2.02547], [8.478642, 5.017799, 3.053339], [0.498435, 3.006492, 3.952556], [7.416436, 2.016267, 13.290159], [8.942629, 0.00496, 12.390942], [8.959739, 3.023642, 11.363073], [7.369114, 0.999343, 10.350052], [5.784714, 9.033728, 9.376531], [8.959739, 1.999118, 8.363511], [7.358229, 0.007487, 7.335642], [7.416436, 3.006492, 6.436425], [8.710636, 0.973344, 5.19449], [0.788636, 9.059728, 14.532093], [2.082835, 7.02658, 15.774028], [2.141042, 0.00496, 16.673245], [0.539532, 8.033954, 17.701114], [8.467757, 6.009656, 0.038928], [2.130157, 9.033728, 1.012449], [0.539532, 7.00943, 2.02547], [0.556642, 0.007487, 3.053339], [2.082835, 8.016805, 3.952556], [9.000836, 7.02658, 13.290159], [1.020629, 5.015273, 12.390942], [1.037739, 8.033954, 11.363073], [8.953514, 6.009656, 10.350052], [7.369114, 4.023416, 9.376531], [1.037739, 7.00943, 8.363511], [8.942629, 5.017799, 7.335642], [9.000836, 8.016805, 6.436425], [0.788636, 5.983657, 5.19449]]}, "relaxed_by_dft_angstrom": {"symbols": ["W", "W", "W", "W", "W", "W", "W", "W", "W", "W", "W", "W", "W", "W", "W", "W", "W", "W", "W", "W", "W", "W", "W", "W", "W", "W", "W", "W", "W", "W", "W", "W", "W", "W", "W", "W", "W", "W", "W", "W", "W", "W", "W", "W", "W", "W", "W", "W", "W", "W", "W", "W", "W", "W", "W", "W", "W", "W", "W", "W", "W", "W", "W", "W", "W", "W", "W", "W", "W", "W", "W", "W", "W", "W", "W", "W", "W", "W", "W", "W", "W", "W", "W", "W", "W", "W", "W", "W", "W", "W", "W", "W", "W", "W", "W", "W", "W", "W", "W", "W", "W", "W", "W", "W", "W", "W", "W", "W"], "cell": [[9.5064, 0.0, 0.0], [0.0, 10.020625, 0.0], [0.0, 0.0, 18.675206]], "positions": [[2.373036, 4.037517, 14.532093], [3.594431, 2.003115, 15.765223], [3.662428, 5.007804, 16.67887], [2.076861, 3.022158, 17.704202], [0.490946, 1.002311, 0.036377], [3.659746, 4.020448, 1.015001], [2.076861, 2.000601, 2.022382], [2.078028, 5.025268, 3.047714], [3.594431, 3.019645, 3.961361], [1.15164, 2.003115, 13.298964], [2.668043, -0.002508, 12.385317], [2.66921, 3.022158, 11.359985], [1.086325, 1.002311, 10.352604], [9.008325, 9.030761, 9.37398], [2.66921, 2.000601, 8.366599], [1.083643, 0.014955, 7.341267], [1.15164, 3.019645, 6.42762], [2.373036, 0.985242, 5.19449], [3.957436, 9.047829, 14.532093], [5.178831, 7.013427, 15.765223], [5.246828, -0.002508, 16.67887], [3.661261, 8.032471, 17.704202], [2.075346, 6.012623, 0.036377], [5.244146, 9.030761, 1.015001], [3.661261, 7.010914, 2.022382], [3.662428, 0.014955, 3.047714], [5.178831, 8.029957, 3.961361], [2.73604, 7.013427, 13.298964], [4.252443, 5.007804, 12.385317], [4.25361, 8.032471, 11.359985], [2.670725, 6.012623, 10.352604], [1.086325, 4.020448, 9.37398], [4.25361, 7.010914, 8.366599], [2.668043, 5.025268, 7.341267], [2.73604, 8.029957, 6.42762], [3.957436, 5.995555, 5.19449], [5.541836, 4.037517, 14.532093], [6.763231, 2.003115, 15.765223], [6.831228, 5.007804, 16.67887], [5.245661, 3.022158, 17.704202], [3.659746, 1.002311, 0.036377], [6.828546, 4.020448, 1.015001], [5.245661, 2.000601, 2.022382], [5.246828, 5.025268, 3.047714], [6.763231, 3.019645, 3.961361], [4.32044, 2.003115, 13.298964], [5.836843, -0.002508, 12.385317], [5.83801, 3.022158, 11.359985], [4.255125, 1.002311, 10.352604], [2.670725, 9.030761, 9.37398], [5.83801, 2.000601, 8.366599], [4.252443, 0.014955, 7.341267], [4.32044, 3.019645, 6.42762], [5.541836, 0.985242, 5.19449], [7.126236, 9.047829, 14.532093], [8.347631, 7.013427, 15.765223], [8.415628, -0.002508, 16.67887], [6.830061, 8.032471, 17.704202], [5.244146, 6.012623, 0.036377], [8.412946, 9.030761, 1.015001], [6.830061, 7.010914, 2.022382], [6.831228, 0.014955, 3.047714], [8.347631, 8.029957, 3.961361], [5.90484, 7.013427, 13.298964], [7.421243, 5.007804, 12.385317], [7.42241, 8.032471, 11.359985], [5.839525, 6.012623, 10.352604], [4.255125, 4.020448, 9.37398], [7.42241, 7.010914, 8.366599], [5.836843, 5.025268, 7.341267], [5.90484, 8.029957, 6.42762], [7.126236, 5.995555, 5.19449], [8.710636, 4.037517, 14.532093], [0.425631, 2.003115, 15.765223], [0.493628, 5.007804, 16.67887], [8.414461, 3.022158, 17.704202], [6.828546, 1.002311, 0.036377], [0.490946, 4.020448, 1.015001], [8.414461, 2.000601, 2.022382], [8.415628, 5.025268, 3.047714], [0.425631, 3.019645, 3.961361], [7.48924, 2.003115, 13.298964], [9.005643, -0.002508, 12.385317], [9.00681, 3.022158, 11.359985], [7.423925, 1.002311, 10.352604], [5.839525, 9.030761, 9.37398], [9.00681, 2.000601, 8.366599], [7.421243, 0.014955, 7.341267], [7.48924, 3.019645, 6.42762], [8.710636, 0.985242, 5.19449], [0.788636, 9.047829, 14.532093], [2.010031, 7.013427, 15.765223], [2.078028, -0.002508, 16.67887], [0.492461, 8.032471, 17.704202], [8.412946, 6.012623, 0.036377], [2.075346, 9.030761, 1.015001], [0.492461, 7.010914, 2.022382], [0.493628, 0.014955, 3.047714], [2.010031, 8.029957, 3.961361], [9.07364, 7.013427, 13.298964], [1.083643, 5.007804, 12.385317], [1.08481, 8.032471, 11.359985], [9.008325, 6.012623, 10.352604], [7.423925, 4.020448, 9.37398], [1.08481, 7.010914, 8.366599], [9.005643, 5.025268, 7.341267], [9.07364, 8.029957, 6.42762], [0.788636, 5.995555, 5.19449]]}}, {"cell": "Σ5(310) tilt boundary with one Ga", "site": "in place of one W, 0.2 Å from site 1, with like sites only 2.57 Å apart, 12 neighbours at 2.57–3.34 Å and the next at 3.66", "energy_from_the_grain_eV": -0.715, "k_mesh": [4, 3, 2], "energy_eV": -1116272.7524364116, "stress_GPa": [[5.4694, -0.0507, -0.3065], [-0.0507, 3.6181, -0.1465], [-0.3065, -0.1465, 0.6644]], "total_site_moment_bohr_magnetons": 0.0, "start_made_by": "relaxation in the learned potential PET-OMat", "start_angstrom": {"symbols": ["W", "W", "W", "W", "W", "W", "W", "W", "W", "W", "W", "W", "W", "W", "W", "W", "W", "W", "W", "W", "W", "W", "W", "W", "W", "W", "W", "W", "W", "W", "W", "W", "W", "W", "W", "W", "W", "W", "W", "W", "W", "W", "W", "W", "W", "W", "W", "W", "W", "W", "W", "W", "W", "W", "W", "W", "W", "W", "W", "W", "W", "W", "W", "W", "W", "W", "W", "W", "W", "W", "W", "W", "W", "W", "W", "W", "W", "W", "W", "W", "W", "W", "W", "W", "W", "W", "W", "W", "W", "W", "W", "Ga", "W", "W", "W", "W", "W", "W", "W", "W", "W", "W", "W", "W", "W", "W", "W", "W"], "cell": [[9.5064, 0.0, 0.0], [0.0, 10.020625, 0.0], [0.0, 0.0, 18.675206]], "positions": [[2.368873, 3.985514, 14.550941], [3.619939, 1.995971, 15.777166], [3.692593, 4.999218, 16.671725], [2.094541, 3.027245, 17.70042], [0.509816, 1.015735, 0.038102], [3.67811, 4.029764, 1.015438], [2.0914, 2.011675, 2.025383], [2.090592, 5.038511, 3.031448], [3.604321, 3.030119, 3.96474], [1.129616, 1.990353, 13.299357], [2.647738, -0.00573, 12.392384], [2.651102, 3.018804, 11.364377], [1.070112, 0.992907, 10.358657], [8.993007, 9.025839, 9.380769], [2.655326, 1.9962, 8.373633], [1.073868, 0.01145, 7.345659], [1.138926, 3.018431, 6.435472], [2.375982, 0.992766, 5.201757], [3.959724, 9.075777, 14.530625], [5.196593, 7.030171, 15.793633], [5.269723, 0.005757, 16.69402], [3.714324, 8.060763, 17.760427], [2.098343, 6.038408, -0.001519], [5.268467, 9.042244, 1.029218], [3.677886, 7.016004, 2.034806], [3.674896, 0.024204, 3.05545], [5.191745, 8.035799, 3.964628], [2.677979, 6.990312, 13.31635], [4.220113, 5.01256, 12.404235], [4.21799, 8.018735, 11.389588], [2.65081, 6.006741, 10.363692], [1.069842, 4.016153, 9.381888], [4.238257, 7.00935, 8.378538], [2.656525, 5.022917, 7.346726], [2.726385, 8.028022, 6.435228], [3.960397, 5.998766, 5.202036], [5.540092, 4.042293, 14.537256], [6.782297, 2.009183, 15.772984], [6.849259, 5.018859, 16.67462], [5.267628, 3.033541, 17.708067], [3.676611, 1.020485, 0.045406], [6.849371, 4.029799, 1.01279], [5.261189, 2.010128, 2.027124], [5.259408, 5.032942, 3.051681], [6.776947, 3.030411, 3.962852], [4.298517, 1.997895, 13.304833], [5.815671, -0.006427, 12.393497], [5.818217, 3.018815, 11.366525], [4.238284, 0.993822, 10.360435], [2.654933, 9.023311, 9.385033], [5.823472, 1.998127, 8.3736], [4.242071, 0.012729, 7.34703], [4.30752, 3.02033, 6.435972], [5.545156, 0.994488, 5.201511], [7.119921, 9.058129, 14.533416], [8.36557, 7.023615, 15.766488], [8.434333, 0.00225, 16.683094], [6.859187, 8.038875, 17.710875], [5.264394, 6.017833, 0.042737], [8.431184, 9.040393, 1.020244], [6.848919, 7.017579, 2.022345], [6.846569, 0.024683, 3.062109], [8.362119, 8.034412, 3.961779], [5.880265, 7.010831, 13.311469], [7.394797, 5.003443, 12.392064], [7.39681, 8.029655, 11.362653], [5.817058, 6.009696, 10.363407], [4.237633, 4.017679, 9.383704], [7.406941, 7.008348, 8.372383], [5.825134, 5.024522, 7.347727], [5.893671, 8.028869, 6.43549], [7.129238, 5.999098, 5.198386], [8.712649, 4.042764, 14.537525], [0.43967, 1.994029, 15.766976], [0.52198, 5.019582, 16.664194], [8.439033, 3.038926, 17.699138], [6.849022, 1.006727, 0.04285], [0.51072, 4.031282, 1.011515], [8.431339, 2.01032, 2.022994], [8.430808, 5.033386, 3.047622], [0.438615, 3.028876, 3.962934], [7.47134, 2.000641, 13.30117], [8.988743, -0.011394, 12.394462], [8.987081, 3.014698, 11.36323], [7.406023, 0.998056, 10.35602], [5.821368, 9.027236, 9.380781], [8.992514, 1.996969, 8.372073], [7.410929, 0.011925, 7.346368], [7.476056, 3.019362, 6.434963], [8.713824, 0.992392, 5.198578], [0.796044, 9.038107, 14.515005], [2.121727, 7.091348, 15.830762], [2.100995, -0.021412, 16.672953], [0.510223, 8.046765, 17.708092], [8.438975, 6.020639, 0.031414], [2.090911, 9.041505, 1.022524], [0.509136, 7.019279, 2.023856], [0.507411, 0.024076, 3.051387], [2.02059, 8.034119, 3.964595], [9.024735, 7.010304, 13.285755], [1.059214, 4.999813, 12.400431], [1.069395, 8.017739, 11.372595], [8.98905, 6.006662, 10.355523], [7.40607, 4.017804, 9.380524], [1.070857, 7.00688, 8.373481], [8.994005, 5.023145, 7.345417], [9.06405, 8.027396, 6.43277], [0.792557, 5.994415, 5.198948]]}, "relaxed_by_dft_angstrom": {"symbols": ["W", "W", "W", "W", "W", "W", "W", "W", "W", "W", "W", "W", "W", "W", "W", "W", "W", "W", "W", "W", "W", "W", "W", "W", "W", "W", "W", "W", "W", "W", "W", "W", "W", "W", "W", "W", "W", "W", "W", "W", "W", "W", "W", "W", "W", "W", "W", "W", "W", "W", "W", "W", "W", "W", "W", "W", "W", "W", "W", "W", "W", "W", "W", "W", "W", "W", "W", "W", "W", "W", "W", "W", "W", "W", "W", "W", "W", "W", "W", "W", "W", "W", "W", "W", "W", "W", "W", "W", "W", "W", "W", "Ga", "W", "W", "W", "W", "W", "W", "W", "W", "W", "W", "W", "W", "W", "W", "W", "W"], "cell": [[9.5064, 0.0, 0.0], [0.0, 10.020625, 0.0], [0.0, 0.0, 18.675206]], "positions": [[2.365907, 4.009652, 14.554086], [3.606877, 2.001878, 15.772852], [3.682827, 5.008104, 16.682579], [2.083737, 3.022582, 17.695378], [0.502578, 1.011859, 0.0352], [3.667152, 4.029386, 1.015728], [2.081288, 2.010333, 2.023421], [2.082719, 5.038602, 3.02642], [3.58993, 3.028927, 3.966007], [1.144239, 2.000607, 13.30274], [2.6534, -0.003112, 12.389179], [2.661455, 3.020287, 11.368469], [1.077057, 0.996245, 10.358483], [9.001509, 9.027495, 9.382162], [2.663193, 1.997118, 8.374834], [1.079414, 0.013811, 7.347243], [1.145542, 3.019014, 6.436245], [2.371383, 0.989664, 5.200884], [3.968813, 9.083231, 14.518668], [5.179104, 7.035479, 15.792523], [5.264033, 0.007254, 16.693493], [3.704676, 8.064176, 17.76136], [2.085803, 6.034537, -0.005761], [5.259959, 9.041899, 1.033306], [3.668077, 7.013837, 2.034358], [3.668624, 0.025111, 3.053778], [5.178646, 8.03408, 3.967203], [2.688412, 6.98683, 13.323168], [4.226973, 5.011831, 12.412025], [4.227406, 8.020921, 11.389562], [2.659904, 6.007823, 10.365522], [1.079519, 4.017367, 9.381363], [4.247559, 7.011644, 8.379599], [2.662172, 5.02403, 7.34836], [2.732803, 8.028707, 6.43567], [3.957894, 5.996016, 5.198699], [5.53822, 4.026767, 14.536883], [6.772093, 2.004063, 15.772789], [6.836959, 5.020048, 16.673411], [5.257882, 3.031789, 17.705869], [3.668219, 1.018629, 0.040534], [6.839548, 4.027885, 1.01163], [5.25197, 2.009517, 2.027397], [5.252318, 5.029785, 3.05277], [6.769742, 3.028858, 3.96061], [4.31447, 1.999011, 13.306314], [5.82642, -0.007247, 12.392043], [5.828226, 3.02026, 11.368843], [4.245424, 0.995357, 10.360261], [2.661746, 9.025861, 9.384761], [5.831326, 1.99959, 8.372931], [4.249247, 0.014795, 7.34569], [4.312194, 3.022735, 6.435164], [5.540433, 0.999394, 5.201644], [7.124723, 9.063987, 14.53108], [8.348788, 7.018083, 15.769094], [8.427903, -0.000215, 16.683931], [6.849669, 8.038173, 17.709184], [5.259122, 6.016261, 0.046177], [8.420948, 9.039789, 1.022338], [6.839541, 7.016581, 2.024628], [6.841906, 0.022619, 3.063619], [8.357606, 8.029848, 3.962429], [5.898123, 7.009125, 13.314165], [7.402121, 5.001808, 12.392531], [7.405224, 8.030481, 11.366807], [5.825541, 6.0115, 10.363396], [4.246132, 4.02073, 9.38547], [7.415515, 7.010844, 8.370638], [5.829124, 5.025574, 7.347373], [5.903802, 8.029096, 6.433594], [7.126711, 5.995441, 5.197634], [8.716747, 4.040033, 14.535252], [0.432721, 1.993016, 15.768488], [0.511611, 5.020298, 16.663603], [8.428157, 3.03657, 17.698366], [6.841649, 1.005029, 0.043687], [0.502037, 4.030468, 1.011582], [8.42384, 2.008507, 2.023279], [8.422695, 5.030561, 3.045899], [0.430466, 3.027605, 3.96588], [7.48785, 2.000403, 13.303134], [9.001602, -0.007683, 12.400405], [8.998385, 3.01832, 11.365376], [7.41396, 0.999076, 10.355169], [5.83166, 9.029788, 9.380131], [9.000179, 1.998423, 8.372841], [7.418589, 0.015231, 7.346655], [7.480261, 3.019728, 6.434599], [8.708989, 0.991902, 5.195367], [0.800598, 9.01441, 14.508181], [2.147311, 7.084205, 15.837426], [2.097166, -0.027038, 16.669247], [0.501769, 8.04063, 17.701423], [8.425351, 6.01771, 0.030506], [2.081026, 9.042949, 1.023309], [0.500755, 7.016762, 2.025033], [0.501398, 0.022541, 3.050284], [2.016071, 8.033252, 3.967753], [9.03079, 7.009951, 13.291249], [1.058344, 5.000324, 12.396154], [1.077295, 8.021593, 11.371917], [8.996074, 6.007372, 10.35433], [7.414479, 4.021053, 9.380435], [1.079004, 7.006782, 8.372882], [8.99928, 5.024925, 7.343301], [9.074882, 8.030406, 6.430316], [0.791401, 5.99331, 5.196112]]}}, {"cell": "Σ5(310) tilt boundary with one Ga", "site": "in place of one W, 0.1 Å from site 2, 14 neighbours at 2.65–3.40 Å and the next at 4.15", "energy_from_the_grain_eV": -0.326, "k_mesh": [4, 3, 2], "energy_eV": -1116272.365529673, "stress_GPa": [[5.4615, 0.0, -0.2796], [0.0, 3.4888, 0.0], [-0.2796, 0.0, 0.2969]], "total_site_moment_bohr_magnetons": 0.0, "start_made_by": "relaxation in the learned potential PET-OMat", "start_angstrom": {"symbols": ["W", "W", "W", "W", "W", "W", "W", "W", "W", "W", "W", "W", "W", "W", "W", "W", "W", "W", "W", "W", "W", "W", "W", "W", "W", "W", "W", "W", "W", "W", "W", "W", "W", "W", "W", "W", "W", "W", "W", "W", "W", "W", "W", "W", "W", "W", "W", "W", "W", "W", "W", "W", "W", "W", "W", "W", "W", "W", "W", "W", "W", "W", "W", "W", "W", "W", "W", "W", "W", "W", "W", "Ga", "W", "W", "W", "W", "W", "W", "W", "W", "W", "W", "W", "W", "W", "W", "W", "W", "W", "W", "W", "W", "W", "W", "W", "W", "W", "W", "W", "W", "W", "W", "W", "W", "W", "W", "W", "W"], "cell": [[9.5064, 0.0, 0.0], [0.0, 10.020625, 0.0], [0.0, 0.0, 18.675206]], "positions": [[2.374177, 4.041832, 14.537868], [3.586436, 2.005942, 15.768912], [3.652507, 5.010315, 16.682469], [2.066091, 3.02376, 17.706641], [0.479451, 1.005712, 0.047363], [3.64547, 4.021972, 1.020743], [2.061317, 2.005534, 2.03244], [2.054999, 5.030646, 3.053076], [3.580196, 3.027002, 3.968378], [1.161918, 2.005942, 13.306825], [2.678987, 0.000885, 12.388456], [2.682262, 3.02376, 11.369096], [1.102709, 1.006452, 10.357941], [9.027308, 9.037745, 9.388012], [2.687036, 2.005534, 8.36809], [1.096159, 0.015799, 7.344359], [1.168158, 3.027002, 6.432153], [2.374177, 0.990829, 5.200265], [3.957976, 9.055279, 14.536947], [5.168665, 7.018267, 15.766066], [5.238488, 0.002007, 16.683585], [3.647399, 8.037649, 17.706206], [2.059323, 6.016691, 0.044729], [5.227445, 9.037745, 1.012519], [3.640066, 7.015486, 2.020341], [3.652195, 0.015799, 3.056172], [5.155982, 8.039404, 3.961559], [2.748253, 7.01768, 13.306547], [4.262286, 5.010134, 12.391219], [4.267823, 8.036629, 11.364393], [2.689031, 6.016691, 10.355802], [1.102883, 4.021972, 9.379788], [4.280082, 7.016692, 8.367632], [2.693355, 5.030646, 7.347455], [2.754876, 8.029079, 6.430294], [3.974842, 6.016271, 5.196907], [5.542177, 4.039663, 14.536623], [6.756859, 2.005834, 15.769637], [6.823616, 5.011587, 16.679933], [5.235342, 3.024545, 17.709625], [3.645645, 1.006452, 0.042589], [6.817337, 4.025155, 1.012673], [5.23485, 1.997217, 2.029259], [5.203943, 5.027748, 3.010389], [6.739122, 3.036701, 3.962952], [4.329753, 2.005339, 13.304403], [5.846434, 0.00132, 12.387811], [5.850368, 3.02486, 11.363352], [4.268902, 1.005712, 10.353168], [2.689484, 9.033098, 9.373737], [5.855522, 1.999633, 8.36606], [4.271626, 0.013438, 7.333042], [4.346528, 3.036479, 6.429782], [5.543759, 0.99484, 5.200597], [7.127377, 9.055894, 14.537868], [8.339463, 7.018842, 15.768574], [8.40832, 0.00132, 16.687926], [6.819098, 8.036475, 17.708921], [5.227192, 6.017063, 0.024082], [8.400074, 9.033234, 1.026093], [6.801735, 7.019945, 2.007391], [6.821517, 0.015526, 3.058373], [8.297595, 8.005504, 3.978067], [5.915292, 7.018842, 13.307164], [7.431139, 5.011587, 12.395804], [7.435656, 8.036475, 11.366815], [5.852961, 6.015922, 10.367769], [4.268205, 4.021318, 9.37949], [7.453018, 7.019945, 8.39314], [5.864611, 5.033555, 7.378344], [5.957159, 8.005504, 6.422464], [7.127377, 5.837541, 5.200265], [8.712577, 4.039663, 14.539114], [0.418601, 2.005339, 15.771335], [0.486068, 5.010134, 16.684518], [8.404385, 3.02486, 17.712384], [6.818032, 1.005308, 0.042049], [0.480149, 4.021318, 1.021041], [8.399231, 1.999633, 2.034471], [8.390143, 5.033555, 3.022187], [0.401826, 3.036479, 3.97075], [7.497895, 2.005834, 13.3061], [9.016266, 0.002007, 12.392152], [9.019411, 3.024545, 11.366112], [7.436721, 1.005308, 10.358481], [5.854679, 9.033234, 9.374437], [9.019903, 1.997217, 8.371272], [7.433237, 0.015526, 7.342158], [7.515632, 3.036701, 6.43758], [8.710996, 0.99484, 5.199934], [0.790378, 9.055279, 14.53879], [2.000102, 7.01768, 15.769191], [2.069367, 0.000885, 16.68728], [0.48053, 8.036629, 17.711344], [8.401793, 6.015922, 0.032762], [2.05887, 9.033098, 1.026794], [0.468271, 7.016692, 2.032899], [0.476729, 0.013438, 3.067488], [1.993478, 8.029079, 3.970238], [9.086089, 7.018267, 13.309672], [1.095847, 5.010315, 12.393268], [1.100955, 8.037649, 11.369531], [9.027561, 6.017063, 10.376449], [7.437417, 4.025155, 9.387858], [1.108287, 7.015486, 8.38019], [9.050812, 5.027748, 7.390142], [9.098772, 8.039404, 6.438973], [0.773512, 6.016271, 5.203624]]}, "relaxed_by_dft_angstrom": {"symbols": ["W", "W", "W", "W", "W", "W", "W", "W", "W", "W", "W", "W", "W", "W", "W", "W", "W", "W", "W", "W", "W", "W", "W", "W", "W", "W", "W", "W", "W", "W", "W", "W", "W", "W", "W", "W", "W", "W", "W", "W", "W", "W", "W", "W", "W", "W", "W", "W", "W", "W", "W", "W", "W", "W", "W", "W", "W", "W", "W", "W", "W", "W", "W", "W", "W", "W", "W", "W", "W", "W", "W", "Ga", "W", "W", "W", "W", "W", "W", "W", "W", "W", "W", "W", "W", "W", "W", "W", "W", "W", "W", "W", "W", "W", "W", "W", "W", "W", "W", "W", "W", "W", "W", "W", "W", "W", "W", "W", "W"], "cell": [[9.5064, 0.0, 0.0], [0.0, 10.020625, 0.0], [0.0, 0.0, 18.675206]], "positions": [[2.374177, 4.045599, 14.537868], [3.583373, 2.004619, 15.767902], [3.650727, 5.007982, 16.686626], [2.061339, 3.022841, 17.708856], [0.475798, 1.003809, 0.046973], [3.644182, 4.022707, 1.024828], [2.057971, 2.007038, 2.034557], [2.059639, 5.033987, 3.062914], [3.582377, 3.023478, 3.974612], [1.164981, 2.004619, 13.307835], [2.68362, -0.000597, 12.387246], [2.687014, 3.022841, 11.366881], [1.104391, 1.007217, 10.355532], [9.029682, 9.040094, 9.38641], [2.690383, 2.007038, 8.365974], [1.094937, 0.014941, 7.345238], [1.165977, 3.023478, 6.425919], [2.374177, 0.98672, 5.200265], [3.957917, 9.0521, 14.537083], [5.166423, 7.017456, 15.766714], [5.235196, 0.000138, 16.68643], [3.644436, 8.035937, 17.707418], [2.056471, 6.014907, 0.042898], [5.225072, 9.040094, 1.014121], [3.632801, 7.018717, 2.018897], [3.653417, 0.014941, 3.055293], [5.143167, 8.039367, 3.961114], [2.750031, 7.016096, 13.306101], [4.264817, 5.009515, 12.389959], [4.271366, 8.035003, 11.36486], [2.691883, 6.014907, 10.357633], [1.104171, 4.022707, 9.375703], [4.28387, 7.010415, 8.364601], [2.688715, 5.033987, 7.337617], [2.764785, 8.03634, 6.430058], [3.96656, 6.020656, 5.196359], [5.542566, 4.039941, 14.535732], [6.752568, 2.004731, 15.768907], [6.8214, 5.009958, 16.680265], [5.231929, 3.022912, 17.710458], [3.643962, 1.007217, 0.044999], [6.817577, 4.023494, 1.013005], [5.234, 1.99984, 2.032793], [5.212097, 5.036366, 3.018885], [6.739985, 3.036965, 3.96764], [4.333188, 2.004426, 13.30532], [5.850239, -0.00024, 12.385289], [5.854556, 3.024338, 11.366031], [4.272556, 1.003809, 10.353558], [2.692978, 9.032442, 9.374062], [5.857269, 2.004373, 8.366332], [4.275072, 0.016491, 7.338336], [4.345286, 3.038554, 6.430312], [5.537169, 0.998247, 5.196874], [7.127377, 9.053834, 14.537868], [8.334595, 7.018827, 15.768754], [8.404515, -0.00024, 16.690448], [6.815669, 8.034851, 17.711395], [5.225488, 6.016935, 0.02836], [8.39626, 9.032496, 1.029565], [6.794163, 7.019388, 2.016902], [6.824878, 0.013298, 3.065587], [8.299093, 7.995814, 3.986864], [5.920159, 7.018827, 13.306983], [7.433354, 5.009958, 12.395472], [7.439085, 8.034851, 11.364342], [5.857308, 6.014866, 10.365817], [4.26792, 4.019057, 9.381259], [7.46059, 7.019388, 8.383629], [5.867283, 5.031305, 7.373994], [5.95566, 7.995814, 6.413667], [7.127377, 5.866946, 5.200265], [8.712187, 4.039941, 14.540004], [0.415166, 2.004426, 15.770417], [0.483537, 5.009515, 16.685778], [8.400197, 3.024338, 17.709706], [6.814965, 1.005237, 0.045085], [0.480434, 4.019057, 1.019271], [8.397484, 2.004373, 2.034199], [8.387471, 5.031305, 3.026536], [0.403068, 3.038554, 3.970219], [7.502186, 2.004731, 13.30683], [9.019558, 0.000138, 12.389307], [9.022825, 3.022912, 11.365279], [7.439789, 1.005237, 10.355446], [5.858494, 9.032496, 9.370966], [9.020754, 1.99984, 8.367738], [7.429876, 0.013298, 7.334944], [7.514769, 3.036965, 6.432891], [8.717584, 0.998247, 5.203657], [0.790437, 9.0521, 14.538654], [1.998323, 7.016096, 15.769636], [2.064734, -0.000597, 16.688491], [0.476988, 8.035003, 17.710877], [8.397446, 6.014866, 0.034714], [2.055376, 9.032442, 1.026469], [0.464484, 7.010415, 2.03593], [0.473282, 0.016491, 3.062195], [1.983569, 8.03634, 3.970473], [9.088331, 7.017456, 13.309023], [1.097627, 5.007982, 12.389111], [1.103918, 8.035937, 11.368319], [9.029266, 6.016935, 10.372171], [7.437177, 4.023494, 9.387526], [1.115553, 7.018717, 8.381634], [9.042656, 5.036366, 7.381646], [9.111587, 8.039367, 6.439417], [0.781794, 6.020656, 5.204172]]}}, {"cell": "Σ5(310) tilt boundary with one Ga", "site": "in place of one W, 0.1 Å from site 3, 13 neighbours at 2.70–3.20 Å and the next at 4.10", "energy_from_the_grain_eV": -0.201, "k_mesh": [4, 3, 2], "energy_eV": -1116272.239662538, "stress_GPa": [[5.5466, -0.1176, -0.0473], [-0.1176, 3.6201, 0.057], [-0.0473, 0.057, 0.3984]], "total_site_moment_bohr_magnetons": 0.0, "start_made_by": "relaxation in the learned potential PET-OMat", "start_angstrom": {"symbols": ["W", "W", "W", "W", "W", "W", "W", "W", "W", "W", "W", "W", "W", "W", "W", "W", "W", "W", "W", "W", "W", "W", "W", "W", "W", "W", "W", "W", "W", "W", "W", "W", "W", "W", "W", "W", "W", "W", "W", "W", "W", "W", "W", "W", "W", "W", "W", "W", "W", "W", "W", "W", "W", "W", "W", "W", "W", "W", "W", "W", "W", "Ga", "W", "W", "W", "W", "W", "W", "W", "W", "W", "W", "W", "W", "W", "W", "W", "W", "W", "W", "W", "W", "W", "W", "W", "W", "W", "W", "W", "W", "W", "W", "W", "W", "W", "W", "W", "W", "W", "W", "W", "W", "W", "W", "W", "W", "W", "W"], "cell": [[9.5064, 0.0, 0.0], [0.0, 10.020625, 0.0], [0.0, 0.0, 18.675206]], "positions": [[2.373456, 4.042089, 14.53871], [3.594513, 2.008775, 15.769403], [3.661419, 5.013734, 16.686206], [2.076936, 3.026584, 17.71099], [0.49038, 1.006467, 0.039236], [3.658754, 4.0238, 1.021629], [2.078569, 2.005803, 2.025121], [2.080059, 5.030017, 3.053265], [3.595406, 3.01314, 3.962772], [1.153682, 2.004569, 13.303752], [2.66998, -0.000912, 12.390903], [2.672379, 3.022931, 11.365026], [1.088811, 1.00312, 10.35774], [9.011696, 9.030694, 9.377453], [2.67367, 2.002043, 8.372356], [1.087516, 0.017238, 7.347299], [1.161488, 3.023494, 6.4276], [2.379396, 0.980672, 5.202131], [3.958094, 9.048828, 14.540256], [5.179615, 7.018855, 15.772914], [5.246106, 0.003237, 16.681486], [3.66094, 8.037628, 17.714813], [2.073918, 6.023802, 0.043319], [5.228666, 9.024579, 1.00897], [3.655998, 7.012159, 2.030915], [3.67214, 0.015294, 3.045483], [5.146118, 8.027591, 3.968472], [2.737242, 7.013437, 13.30377], [4.254904, 5.008672, 12.389977], [4.256994, 8.032788, 11.365436], [2.674445, 6.012742, 10.357572], [1.090599, 4.020742, 9.37773], [4.256581, 7.011015, 8.370865], [2.673112, 5.026429, 7.349856], [2.740504, 8.031559, 6.429222], [3.959685, 5.997562, 5.199516], [5.543323, 4.039878, 14.537833], [6.765379, 2.004935, 15.77993], [6.830647, 5.012271, 16.68384], [5.245297, 3.028138, 17.70522], [3.657919, 1.006054, 0.039319], [6.826686, 4.034183, 1.02153], [5.233109, 2.017579, 2.015189], [5.25346, 5.019744, 3.064188], [6.772905, 2.981176, 3.949677], [4.322444, 2.003619, 13.304233], [5.839287, -0.001191, 12.389916], [5.841719, 3.022374, 11.365287], [4.258979, 1.00171, 10.357937], [2.672126, 9.028948, 9.382673], [5.844343, 1.998881, 8.370404], [4.255128, 0.015985, 7.350751], [4.334035, 3.004501, 6.422952], [5.526327, 0.950836, 5.246476], [7.126775, 9.05151, 14.538817], [8.347368, 7.019606, 15.772962], [8.413998, 0.003052, 16.682136], [6.828873, 8.037844, 17.711648], [5.243391, 6.011288, 0.043486], [8.417666, 9.028046, 1.013069], [6.819464, 7.032117, 2.033649], [6.843777, 0.078622, 3.066384], [8.317564, 8.038776, 3.982861], [5.906395, 7.014287, 13.305114], [7.422752, 5.009841, 12.389966], [7.425332, 8.033017, 11.36533], [5.843159, 6.012245, 10.357317], [4.260158, 4.019475, 9.377087], [7.427977, 7.01099, 8.370128], [5.841092, 5.023084, 7.345458], [5.913034, 8.024696, 6.425967], [7.128172, 5.989527, 5.190746], [8.711093, 4.04264, 14.537671], [0.425221, 2.0094, 15.769179], [0.493178, 5.014244, 16.687054], [8.413984, 3.029754, 17.702226], [6.827447, 0.99736, 0.067727], [0.489165, 4.025211, 1.021127], [8.435321, 2.033707, 2.005136], [8.416454, 5.035242, 3.061749], [0.430185, 3.021139, 3.959566], [7.491033, 2.004443, 13.306222], [9.006995, -0.000359, 12.390218], [9.009219, 3.022891, 11.36556], [7.42749, 1.002279, 10.354757], [5.843029, 9.028405, 9.377431], [9.01031, 2.003278, 8.369797], [7.42637, 0.012035, 7.339292], [7.495078, 3.024338, 6.431445], [8.757388, 1.015892, 5.242983], [0.788053, 9.051005, 14.539917], [2.009025, 7.017844, 15.766185], [2.076927, 0.000797, 16.686615], [0.490694, 8.037511, 17.714362], [8.4107, 6.01463, 0.043716], [2.069375, 9.034771, 1.020874], [0.480346, 7.016586, 2.037005], [0.46983, 0.019377, 3.05316], [1.999015, 8.039277, 3.964777], [9.074834, 7.014592, 13.305356], [1.085169, 5.009673, 12.389693], [1.086894, 8.033386, 11.365131], [9.011647, 6.012759, 10.357623], [7.427712, 4.020003, 9.378738], [1.089404, 7.01187, 8.369092], [9.010745, 5.02606, 7.347057], [9.07981, 8.02733, 6.421328], [0.790917, 5.99427, 5.196585]]}, "relaxed_by_dft_angstrom": {"symbols": ["W", "W", "W", "W", "W", "W", "W", "W", "W", "W", "W", "W", "W", "W", "W", "W", "W", "W", "W", "W", "W", "W", "W", "W", "W", "W", "W", "W", "W", "W", "W", "W", "W", "W", "W", "W", "W", "W", "W", "W", "W", "W", "W", "W", "W", "W", "W", "W", "W", "W", "W", "W", "W", "W", "W", "W", "W", "W", "W", "W", "W", "Ga", "W", "W", "W", "W", "W", "W", "W", "W", "W", "W", "W", "W", "W", "W", "W", "W", "W", "W", "W", "W", "W", "W", "W", "W", "W", "W", "W", "W", "W", "W", "W", "W", "W", "W", "W", "W", "W", "W", "W", "W", "W", "W", "W", "W", "W", "W"], "cell": [[9.5064, 0.0, 0.0], [0.0, 10.020625, 0.0], [0.0, 0.0, 18.675206]], "positions": [[2.37165, 4.043881, 14.537529], [3.593125, 2.009024, 15.770582], [3.659251, 5.013748, 16.686067], [2.074537, 3.031399, 17.710521], [0.490706, 1.009917, 0.036941], [3.653748, 4.031303, 1.02005], [2.074883, 2.005736, 2.026702], [2.077789, 5.02995, 3.056062], [3.58922, 3.013558, 3.968374], [1.157112, 2.004056, 13.304307], [2.671987, -0.001853, 12.390767], [2.673757, 3.021762, 11.365985], [1.09029, 1.003432, 10.357573], [9.011745, 9.032295, 9.375442], [2.678051, 2.003193, 8.370299], [1.084262, 0.01848, 7.349036], [1.173354, 3.020274, 6.425942], [2.380842, 0.975774, 5.200641], [3.95657, 9.043529, 14.538759], [5.176547, 7.015004, 15.774945], [5.243656, 0.005175, 16.677466], [3.65191, 8.037188, 17.706231], [2.073592, 6.026924, 0.043097], [5.218932, 9.025839, 0.998105], [3.657632, 7.013818, 2.038227], [3.68229, 0.020055, 3.045953], [5.163064, 8.0376, 3.973805], [2.739465, 7.01187, 13.30514], [4.257207, 5.005764, 12.389954], [4.257709, 8.031525, 11.365239], [2.67368, 6.011293, 10.357678], [1.092888, 4.019745, 9.376493], [4.254996, 7.006631, 8.374284], [2.678924, 5.022525, 7.342492], [2.73268, 8.029295, 6.433618], [3.959364, 6.010316, 5.204105], [5.542563, 4.038357, 14.53811], [6.763036, 2.002391, 15.78131], [6.827978, 5.012402, 16.685127], [5.24473, 3.029155, 17.705417], [3.652791, 1.01021, 0.036346], [6.825444, 4.040092, 1.024379], [5.223763, 2.024369, 2.012591], [5.255382, 5.018647, 3.069743], [6.781207, 2.972723, 3.947682], [4.325357, 2.002595, 13.306538], [5.841278, -0.003494, 12.389727], [5.843646, 3.019965, 11.366341], [4.259844, 1.000425, 10.35782], [2.673208, 9.029729, 9.382373], [5.847414, 1.997135, 8.371738], [4.2529, 0.012685, 7.349831], [4.345661, 2.9962, 6.419786], [5.535135, 0.921827, 5.23967], [7.126354, 9.050964, 14.535509], [8.341882, 7.019923, 15.772096], [8.410338, 0.004492, 16.679524], [6.825163, 8.037608, 17.709645], [5.241494, 6.015256, 0.047755], [8.426931, 9.028977, 1.007718], [6.815921, 7.044386, 2.035893], [6.844655, 0.06323, 3.026696], [8.330195, 8.045429, 3.988825], [5.907935, 7.014339, 13.307945], [7.425255, 5.008323, 12.390965], [7.426584, 8.032012, 11.366181], [5.843253, 6.01088, 10.358818], [4.261608, 4.016546, 9.375106], [7.429122, 7.008252, 8.375444], [5.84278, 5.022741, 7.346454], [5.898069, 8.015467, 6.44365], [7.130364, 5.996991, 5.192949], [8.708318, 4.044972, 14.538281], [0.421503, 2.010083, 15.770467], [0.489566, 5.01551, 16.689375], [8.409995, 3.030738, 17.700802], [6.826916, 0.998314, 0.069484], [0.488724, 4.029259, 1.021007], [8.428476, 2.038675, 2.00253], [8.411821, 5.039863, 3.062401], [0.426068, 3.023514, 3.964694], [7.495461, 2.004233, 13.306117], [9.009485, -0.001237, 12.388061], [9.010824, 3.021801, 11.366324], [7.428724, 1.001822, 10.35368], [5.844288, 9.028413, 9.377265], [9.012384, 2.004819, 8.368819], [7.420439, 0.008767, 7.331405], [7.491854, 3.030831, 6.4323], [8.765782, 1.008983, 5.248869], [0.785366, 9.052566, 14.538365], [2.002623, 7.01689, 15.763937], [2.074562, 0.004326, 16.685947], [0.490599, 8.038398, 17.709502], [8.408619, 6.016355, 0.045105], [2.071508, 9.039775, 1.023636], [0.485159, 7.014209, 2.03968], [0.469562, 0.019745, 3.054462], [2.003947, 8.036371, 3.965711], [9.078167, 7.016023, 13.307496], [1.086513, 5.007167, 12.389495], [1.087719, 8.032464, 11.364888], [9.012449, 6.012528, 10.358072], [7.429844, 4.019106, 9.379136], [1.090266, 7.007505, 8.37192], [9.012883, 5.026658, 7.345454], [9.070699, 8.030096, 6.427328], [0.786118, 6.001668, 5.201872]]}}, {"cell": "clean Σ5(210) tilt boundary", "k_mesh": [4, 5, 2], "energy_eV": -873348.3189772194, "stress_GPa": [[3.3706, -0.0, -0.0], [-0.0, 5.5311, -0.2072], [-0.0, -0.2072, -0.4242]], "total_site_moment_bohr_magnetons": 0.0, "start_made_by": "relaxation in the learned potential PET-OMat", "start_angstrom": {"symbols": ["W", "W", "W", "W", "W", "W", "W", "W", "W", "W", "W", "W", "W", "W", "W", "W", "W", "W", "W", "W", "W", "W", "W", "W", "W", "W", "W", "W", "W", "W", "W", "W", "W", "W", "W", "W", "W", "W", "W", "W", "W", "W", "W", "W", "W", "W", "W", "W", "W", "W", "W", "W", "W", "W", "W", "W", "W", "W", "W", "W", "W", "W", "W", "W", "W", "W", "W", "W", "W", "W", "W", "W", "W", "W", "W", "W", "W", "W", "W", "W", "W", "W", "W", "W"], "cell": [[9.5064, 0.0, 0.0], [0.0, 7.085652, -0.0], [0.0, 3.306638, 20.520443]], "positions": [[3.970209, 3.600212, 15.519647], [0.779628, 8.123897, 16.835357], [2.358479, 5.814654, 17.08991], [0.761426, 3.705088, 18.057112], [2.355851, 8.637612, 18.879548], [0.770476, 6.485884, 19.421484], [2.352271, 4.395196, 20.117152], [0.767871, 5.997324, 0.43363], [2.354876, 3.906635, 1.129298], [0.771451, 1.754907, 1.671234], [2.345826, 6.687431, 2.49367], [0.774079, 4.577866, 3.460872], [2.364028, 2.268622, 3.715425], [8.723409, 6.792307, 5.031135], [2.373225, 8.440734, 14.781387], [0.788469, 6.260238, 14.281491], [2.377151, 4.167662, 13.43645], [0.790632, 9.103131, 12.713477], [2.374877, 6.957608, 12.073892], [0.790309, 4.85036, 11.343354], [2.374733, 2.725587, 10.60598], [0.790333, 7.666932, 9.944802], [2.374709, 5.542159, 9.207428], [0.790477, 3.434911, 8.47689], [2.375032, 1.289388, 7.837305], [0.792751, 6.224857, 7.114332], [2.372869, 4.132281, 6.269291], [0.788825, 1.951785, 5.769395], [7.139009, 3.600212, 15.519647], [3.948428, 8.123897, 16.835357], [5.527279, 5.814654, 17.08991], [3.930226, 3.705088, 18.057112], [5.524651, 8.637612, 18.879548], [3.939276, 6.485884, 19.421484], [5.521071, 4.395196, 20.117152], [3.936671, 5.997324, 0.43363], [5.523676, 3.906635, 1.129298], [3.940251, 1.754907, 1.671234], [5.514626, 6.687431, 2.49367], [3.942879, 4.577866, 3.460872], [5.532828, 2.268622, 3.715425], [2.385809, 6.792307, 5.031135], [5.542025, 8.440734, 14.781387], [3.957269, 6.260238, 14.281491], [5.545951, 4.167662, 13.43645], [3.959432, 9.103131, 12.713477], [5.543677, 6.957608, 12.073892], [3.959109, 4.85036, 11.343354], [5.543533, 2.725587, 10.60598], [3.959133, 7.666932, 9.944802], [5.543509, 5.542159, 9.207428], [3.959277, 3.434911, 8.47689], [5.543832, 1.289388, 7.837305], [3.961551, 6.224857, 7.114332], [5.541669, 4.132281, 6.269291], [3.957625, 1.951785, 5.769395], [0.801409, 3.600212, 15.519647], [7.117228, 8.123897, 16.835357], [8.696079, 5.814654, 17.08991], [7.099026, 3.705088, 18.057112], [8.693451, 8.637612, 18.879548], [7.108076, 6.485884, 19.421484], [8.689871, 4.395196, 20.117152], [7.105471, 5.997324, 0.43363], [8.692476, 3.906635, 1.129298], [7.109051, 1.754907, 1.671234], [8.683426, 6.687431, 2.49367], [7.111679, 4.577866, 3.460872], [8.701628, 2.268622, 3.715425], [5.554609, 6.792307, 5.031135], [8.710825, 8.440734, 14.781387], [7.126069, 6.260238, 14.281491], [8.714751, 4.167662, 13.43645], [7.128232, 9.103131, 12.713477], [8.712477, 6.957608, 12.073892], [7.127909, 4.85036, 11.343354], [8.712333, 2.725587, 10.60598], [7.127933, 7.666932, 9.944802], [8.712309, 5.542159, 9.207428], [7.128077, 3.434911, 8.47689], [8.712632, 1.289388, 7.837305], [7.130351, 6.224857, 7.114332], [8.710469, 4.132281, 6.269291], [7.126425, 1.951785, 5.769395]]}, "relaxed_by_dft_angstrom": {"symbols": ["W", "W", "W", "W", "W", "W", "W", "W", "W", "W", "W", "W", "W", "W", "W", "W", "W", "W", "W", "W", "W", "W", "W", "W", "W", "W", "W", "W", "W", "W", "W", "W", "W", "W", "W", "W", "W", "W", "W", "W", "W", "W", "W", "W", "W", "W", "W", "W", "W", "W", "W", "W", "W", "W", "W", "W", "W", "W", "W", "W", "W", "W", "W", "W", "W", "W", "W", "W", "W", "W", "W", "W", "W", "W", "W", "W", "W", "W", "W", "W", "W", "W", "W", "W"], "cell": [[9.5064, 0.0, 0.0], [0.0, 7.085652, 0.0], [0.0, 3.306638, 20.520443]], "positions": [[3.996915, 3.588903, 15.539296], [0.775267, 8.171619, 16.817255], [2.34788, 5.810677, 17.122332], [0.736823, 3.701571, 18.064305], [2.341086, 8.6205, 18.886133], [0.757346, 6.487982, 19.422564], [2.335511, 4.38627, 20.125752], [0.751111, 6.006249, 0.42503], [2.341746, 3.904537, 1.128218], [0.756686, 1.772019, 1.664649], [2.321223, 6.690948, 2.486477], [0.76348, 4.581842, 3.42845], [2.359667, 2.2209, 3.733527], [8.750115, 6.803617, 5.011486], [2.380183, 8.383916, 14.762069], [0.794782, 6.221426, 14.262288], [2.389247, 4.145923, 13.441897], [0.799712, 9.100869, 12.711982], [2.382005, 6.95183, 12.055969], [0.797826, 4.84338, 11.342468], [2.383155, 2.723658, 10.603787], [0.798755, 7.668861, 9.946995], [2.382226, 5.549139, 9.208314], [0.797605, 3.440689, 8.494813], [2.384112, 1.29165, 7.8388], [0.804847, 6.246596, 7.108885], [2.379182, 4.171093, 6.288494], [0.795783, 2.008603, 5.788713], [7.165715, 3.588903, 15.539296], [3.944067, 8.171619, 16.817255], [5.51668, 5.810677, 17.122332], [3.905623, 3.701571, 18.064305], [5.509886, 8.6205, 18.886133], [3.926146, 6.487982, 19.422564], [5.504311, 4.38627, 20.125752], [3.919911, 6.006249, 0.42503], [5.510546, 3.904537, 1.128218], [3.925486, 1.772019, 1.664649], [5.490023, 6.690948, 2.486477], [3.93228, 4.581842, 3.42845], [5.528467, 2.2209, 3.733527], [2.412515, 6.803617, 5.011486], [5.548983, 8.383916, 14.762069], [3.963582, 6.221426, 14.262288], [5.558047, 4.145923, 13.441897], [3.968512, 9.100869, 12.711982], [5.550805, 6.95183, 12.055969], [3.966626, 4.84338, 11.342468], [5.551955, 2.723658, 10.603787], [3.967555, 7.668861, 9.946995], [5.551026, 5.549139, 9.208314], [3.966405, 3.440689, 8.494813], [5.552912, 1.29165, 7.8388], [3.973647, 6.246596, 7.108885], [5.547982, 4.171093, 6.288494], [3.964583, 2.008603, 5.788713], [0.828115, 3.588903, 15.539296], [7.112867, 8.171619, 16.817255], [8.68548, 5.810677, 17.122332], [7.074423, 3.701571, 18.064305], [8.678686, 8.6205, 18.886133], [7.094946, 6.487982, 19.422564], [8.673111, 4.38627, 20.125752], [7.088711, 6.006249, 0.42503], [8.679346, 3.904537, 1.128218], [7.094286, 1.772019, 1.664649], [8.658823, 6.690948, 2.486477], [7.10108, 4.581842, 3.42845], [8.697267, 2.2209, 3.733527], [5.581315, 6.803617, 5.011486], [8.717783, 8.383916, 14.762069], [7.132382, 6.221426, 14.262288], [8.726847, 4.145923, 13.441897], [7.137312, 9.100869, 12.711982], [8.719605, 6.95183, 12.055969], [7.135426, 4.84338, 11.342468], [8.720755, 2.723658, 10.603787], [7.136355, 7.668861, 9.946995], [8.719826, 5.549139, 9.208314], [7.135205, 3.440689, 8.494813], [8.721712, 1.29165, 7.8388], [7.142447, 6.246596, 7.108885], [8.716782, 4.171093, 6.288494], [7.133383, 2.008603, 5.788713]]}}, {"cell": "Σ5(210) tilt boundary with one Ga", "site": "in place of one W, 0.3 Å from site 2, 12 neighbours at 2.58–3.29 Å and the next at 4.21", "energy_from_the_grain_eV": -1.35, "k_mesh": [4, 5, 2], "energy_eV": -866742.0141278255, "stress_GPa": [[3.833, 0.0413, -0.0572], [0.0413, 5.2763, 0.2373], [-0.0572, 0.2373, 0.5758]], "total_site_moment_bohr_magnetons": 0.0, "start_made_by": "relaxation in the learned potential PET-OMat", "start_angstrom": {"symbols": ["W", "W", "W", "W", "W", "W", "W", "W", "W", "W", "W", "W", "W", "W", "W", "W", "W", "W", "W", "W", "W", "W", "W", "W", "W", "W", "W", "W", "W", "W", "W", "W", "W", "W", "W", "W", "W", "W", "W", "W", "W", "W", "W", "W", "W", "W", "W", "W", "W", "W", "W", "W", "W", "W", "W", "W", "W", "W", "W", "W", "W", "W", "W", "W", "W", "W", "W", "W", "Ga", "W", "W", "W", "W", "W", "W", "W", "W", "W", "W", "W", "W", "W", "W", "W"], "cell": [[9.5064, 0.0, 0.0], [0.0, 7.085652, 0.0], [0.0, 3.306638, 20.520443]], "positions": [[4.016252, 3.584194, 15.542668], [0.770463, 8.179299, 16.828422], [2.337844, 5.814004, 17.135268], [0.712291, 3.710434, 18.083113], [2.327644, 8.632955, 18.897298], [0.742377, 6.500148, 19.443436], [2.317859, 4.400003, 20.144825], [0.730234, 6.02081, 0.449936], [2.321649, 3.926428, 1.142279], [0.749048, 1.796661, 1.690075], [2.300702, 6.732044, 2.485407], [0.782614, 4.666372, 3.515464], [2.397998, 2.280243, 3.740762], [8.783565, 6.856783, 5.038459], [2.386159, 8.366359, 14.765762], [0.80182, 6.206055, 14.26724], [2.400201, 4.125671, 13.443023], [0.80927, 9.078811, 12.711715], [2.391912, 6.929101, 12.054648], [0.807668, 4.81959, 11.339961], [2.394326, 2.695511, 10.60187], [0.808097, 7.641323, 9.93576], [2.39401, 5.523306, 9.202565], [0.810461, 3.410675, 8.492318], [2.393798, 1.262131, 7.830235], [0.815962, 6.214572, 7.08557], [2.384363, 4.145716, 6.296434], [0.809173, 2.000962, 5.774597], [7.181611, 3.585778, 15.551618], [3.942205, 8.176094, 16.826457], [5.509653, 5.813772, 17.134408], [3.886926, 3.710947, 18.063903], [5.502427, 8.633528, 18.896275], [3.912938, 6.498669, 19.431678], [5.492511, 4.400822, 20.142222], [3.904036, 6.020989, 0.42876], [5.503882, 3.927526, 1.138398], [3.912877, 1.797702, 1.668511], [5.466781, 6.733718, 2.478133], [3.927303, 4.634251, 3.421731], [5.489989, 2.280043, 3.737199], [2.421891, 6.818677, 5.007082], [5.557028, 8.366476, 14.765787], [3.971516, 6.206164, 14.265688], [5.571354, 4.12584, 13.442637], [3.978714, 9.079055, 12.713132], [5.561561, 6.929091, 12.054559], [3.977508, 4.818051, 11.339342], [5.563878, 2.695272, 10.601164], [3.979551, 7.637791, 9.944641], [5.56404, 5.523296, 9.201501], [3.978722, 3.40927, 8.495378], [5.569667, 1.261228, 7.828129], [3.989277, 6.211356, 7.089979], [5.569119, 4.143158, 6.295082], [3.974565, 1.981517, 5.790262], [0.851478, 3.5855, 15.553125], [7.114245, 8.180876, 16.828259], [8.677339, 5.815697, 17.139282], [7.064998, 3.710984, 18.081478], [8.668672, 8.623641, 18.917939], [7.085391, 6.500662, 19.440435], [8.659442, 4.413919, 20.160324], [7.079376, 6.021138, 0.446693], [8.66739, 3.927437, 1.217071], [7.07394, 1.801481, 1.682652], [8.628168, 6.751842, 2.495061], [7.074627, 4.667519, 3.507418], [8.693198, 2.368814, 3.727521], [5.61387, 6.819945, 5.000675], [8.724901, 8.368625, 14.765384], [7.141492, 6.206274, 14.267379], [8.739212, 4.12639, 13.447365], [7.14797, 9.078664, 12.711474], [8.729794, 6.928326, 12.051865], [7.147035, 4.819576, 11.339584], [8.732043, 2.697681, 10.601049], [7.150228, 7.640797, 9.934744], [8.731316, 5.519724, 9.189879], [7.146134, 3.409967, 8.491136], [8.734001, 1.2783, 7.818282], [7.161247, 6.21407, 7.08114], [8.727185, 4.139655, 6.254734], [7.141504, 1.993747, 5.770006]]}, "relaxed_by_dft_angstrom": {"symbols": ["W", "W", "W", "W", "W", "W", "W", "W", "W", "W", "W", "W", "W", "W", "W", "W", "W", "W", "W", "W", "W", "W", "W", "W", "W", "W", "W", "W", "W", "W", "W", "W", "W", "W", "W", "W", "W", "W", "W", "W", "W", "W", "W", "W", "W", "W", "W", "W", "W", "W", "W", "W", "W", "W", "W", "W", "W", "W", "W", "W", "W", "W", "W", "W", "W", "W", "W", "W", "Ga", "W", "W", "W", "W", "W", "W", "W", "W", "W", "W", "W", "W", "W", "W", "W"], "cell": [[9.5064, 0.0, 0.0], [0.0, 7.085652, 0.0], [0.0, 3.306638, 20.520443]], "positions": [[4.174971, 3.577466, 15.566932], [0.729325, 8.17327, 16.815883], [2.270173, 5.856565, 17.130545], [0.552518, 3.728708, 18.08035], [2.220068, 8.664889, 18.882101], [0.636278, 6.534119, 19.447301], [2.199604, 4.434623, 20.127814], [0.605748, 6.046915, 0.456534], [2.21368, 3.951829, 1.136914], [0.648975, 1.825246, 1.683836], [2.140537, 6.75078, 2.478269], [0.802051, 4.793386, 4.056137], [2.337348, 2.299582, 3.724331], [8.908901, 6.886526, 4.998105], [2.426709, 8.354659, 14.752725], [0.841641, 6.175026, 14.267562], [2.483661, 4.099569, 13.434261], [0.874665, 9.055255, 12.705014], [2.452687, 6.902041, 12.052333], [0.869425, 4.794811, 11.333943], [2.461045, 2.668754, 10.59952], [0.873149, 7.613848, 9.930679], [2.456997, 5.495482, 9.198433], [0.87225, 3.385262, 8.490129], [2.460868, 1.235011, 7.830869], [0.883344, 6.181521, 7.071429], [2.447396, 4.108198, 6.309004], [0.858009, 1.94559, 5.794483], [7.352109, 3.587399, 15.573747], [3.899269, 8.165296, 16.819074], [5.443701, 5.844086, 17.132766], [3.724652, 3.734982, 18.056195], [5.394731, 8.667086, 18.882215], [3.80833, 6.528774, 19.430687], [5.372269, 4.434239, 20.137034], [3.778077, 6.050956, 0.417946], [5.396367, 3.959609, 1.131653], [3.809532, 1.821249, 1.663893], [5.305453, 6.770851, 2.468516], [3.851498, 4.651463, 3.375154], [5.445391, 2.287199, 3.714244], [2.586899, 6.841699, 4.985879], [5.599463, 8.356423, 14.754597], [4.012445, 6.181865, 14.263225], [5.654472, 4.102176, 13.433053], [4.04461, 9.05689, 12.705894], [5.621454, 6.90375, 12.052009], [4.039339, 4.795672, 11.336224], [5.631304, 2.670232, 10.596307], [4.046594, 7.612416, 9.936669], [5.628189, 5.496918, 9.197678], [4.043715, 3.384926, 8.492384], [5.636111, 1.239104, 7.819291], [4.06571, 6.181613, 7.08679], [5.619008, 4.107655, 6.293357], [4.017823, 1.948434, 5.785434], [1.01063, 3.586786, 15.57747], [7.076082, 8.174901, 16.821005], [8.612577, 5.855597, 17.142037], [6.898817, 3.731468, 18.075909], [8.562987, 8.656016, 18.90614], [6.979704, 6.531118, 19.449096], [8.539803, 4.445004, 20.141755], [6.95403, 6.046414, 0.437527], [8.566282, 3.972368, 1.207857], [6.990675, 1.838243, 1.692578], [8.449778, 6.781732, 2.478176], [7.035102, 4.678036, 3.496281], [8.728517, 2.511414, 3.72413], [5.738913, 6.785535, 4.975291], [8.765634, 8.35668, 14.751213], [7.182303, 6.177153, 14.267737], [8.823047, 4.099428, 13.432454], [7.213631, 9.056404, 12.705446], [8.78981, 6.901626, 12.045035], [7.208981, 4.796568, 11.335725], [8.796759, 2.673297, 10.596707], [7.214317, 7.614074, 9.927396], [8.79571, 5.491486, 9.177083], [7.208845, 3.385774, 8.480662], [8.789374, 1.253074, 7.8176], [7.242172, 6.1861, 7.066061], [8.77124, 4.094826, 6.252702], [7.189226, 1.948476, 5.7363]]}}, {"cell": "Σ5(210) tilt boundary with one Ga", "site": "interstitial, 10 neighbours at 2.47–3.05 Å and the next at 3.99", "energy_from_the_grain_eV": -1.228, "k_mesh": [4, 5, 2], "energy_eV": -877139.1095160727, "stress_GPa": [[0.022, -0.0014, -0.3294], [-0.0014, 3.5952, -0.9336], [-0.3294, -0.9336, -3.3137]], "total_site_moment_bohr_magnetons": 0.0, "start_made_by": "relaxation in the learned potential PET-OMat", "start_angstrom": {"symbols": ["W", "W", "W", "W", "W", "W", "W", "W", "W", "W", "W", "W", "W", "W", "W", "W", "W", "W", "W", "W", "W", "W", "W", "W", "W", "W", "W", "W", "W", "W", "W", "W", "W", "W", "W", "W", "W", "W", "W", "W", "W", "W", "W", "W", "W", "W", "W", "W", "W", "W", "W", "W", "W", "W", "W", "W", "W", "W", "W", "W", "W", "W", "W", "W", "W", "W", "W", "W", "W", "W", "W", "W", "W", "W", "W", "W", "W", "W", "W", "W", "W", "W", "W", "W", "Ga"], "cell": [[9.5064, 0.0, 0.0], [0.0, 7.085652, 0.0], [0.0, 3.306638, 20.520443]], "positions": [[4.607508, 3.709578, 15.609561], [0.761109, 8.117536, 16.822816], [2.357672, 5.850725, 17.17384], [0.712793, 3.769407, 18.222541], [2.353497, 8.681163, 18.913056], [0.772864, 6.565343, 19.479163], [2.351486, 4.461268, 20.199596], [0.764782, 6.076555, 0.46517], [2.35513, 3.983261, 1.169099], [0.767079, 1.848732, 1.714951], [2.343612, 6.767041, 2.504652], [0.773993, 4.656614, 3.479454], [2.363926, 2.293088, 3.762003], [8.739769, 6.835396, 5.018719], [2.375283, 8.263976, 14.686257], [0.791003, 6.140824, 14.228685], [2.380427, 4.073071, 13.576021], [0.788309, 9.063733, 12.703464], [2.375448, 6.894028, 12.032444], [0.816203, 4.799144, 11.320133], [2.376744, 2.680627, 10.612529], [0.796057, 7.627241, 9.931862], [2.375835, 5.510632, 9.191126], [0.795739, 3.406472, 8.487421], [2.377405, 1.26261, 7.837474], [0.799155, 6.214917, 7.089025], [2.37463, 4.156365, 6.296956], [0.792932, 1.994615, 5.793266], [7.148264, 3.638957, 15.535331], [3.966742, 8.117536, 16.822816], [5.55808, 5.876194, 17.206974], [3.97443, 3.769407, 18.222541], [5.527105, 8.692895, 18.91013], [3.937395, 6.565343, 19.479163], [5.535401, 4.473695, 20.197776], [3.938189, 6.076555, 0.46517], [5.524257, 3.985272, 1.171169], [3.939914, 1.848732, 1.714951], [5.515698, 6.768651, 2.502861], [3.94135, 4.656614, 3.479454], [5.531845, 2.295013, 3.762633], [2.395064, 6.83409, 5.022199], [5.567033, 8.30731, 14.719155], [3.958256, 6.140824, 14.228685], [5.580949, 4.078493, 13.281527], [3.9665, 9.063733, 12.703464], [5.53867, 6.897913, 12.018937], [3.935466, 4.799144, 11.320133], [5.539035, 2.67148, 10.55832], [3.957431, 7.627241, 9.931862], [5.536037, 5.514036, 9.177125], [3.955156, 3.406472, 8.487421], [5.54452, 1.257133, 7.824113], [3.961699, 6.214917, 7.089025], [5.540692, 4.156007, 6.293209], [3.957634, 1.994615, 5.793266], [0.182619, 3.709578, 15.609561], [7.117126, 8.27827, 16.814821], [8.663663, 5.876194, 17.206974], [7.096812, 3.754959, 18.098432], [8.686288, 8.692895, 18.91013], [7.10833, 6.575245, 19.468911], [8.67397, 4.473695, 20.197776], [7.104686, 6.08188, 0.453944], [8.692402, 3.985272, 1.171169], [7.106697, 1.85394, 1.715117], [8.677925, 6.768651, 2.502861], [7.110872, 4.660749, 3.479711], [8.702406, 2.295013, 3.762633], [5.556759, 6.835396, 5.018719], [8.689932, 8.30731, 14.719155], [7.12783, 6.145376, 14.238938], [8.686304, 4.078493, 13.281527], [7.130605, 9.037107, 12.663574], [8.718626, 6.897913, 12.018937], [7.129035, 4.80717, 11.258584], [8.720852, 2.67148, 10.55832], [7.129944, 7.626587, 9.914039], [8.722032, 5.514036, 9.177125], [7.128648, 3.405334, 8.47352], [8.716689, 1.257133, 7.824113], [7.133627, 6.212235, 7.078352], [8.714968, 4.156007, 6.293209], [7.128483, 1.991466, 5.790143], [2.368297, 3.067641, 16.445198]]}, "relaxed_by_dft_angstrom": {"symbols": ["W", "W", "W", "W", "W", "W", "W", "W", "W", "W", "W", "W", "W", "W", "W", "W", "W", "W", "W", "W", "W", "W", "W", "W", "W", "W", "W", "W", "W", "W", "W", "W", "W", "W", "W", "W", "W", "W", "W", "W", "W", "W", "W", "W", "W", "W", "W", "W", "W", "W", "W", "W", "W", "W", "W", "W", "W", "W", "W", "W", "W", "W", "W", "W", "W", "W", "W", "W", "W", "W", "W", "W", "W", "W", "W", "W", "W", "W", "W", "W", "W", "W", "W", "W", "Ga"], "cell": [[9.5064, 0.0, 0.0], [0.0, 7.085652, 0.0], [0.0, 3.306638, 20.520443]], "positions": [[4.577467, 3.731804, 15.585212], [0.760983, 8.065684, 16.827768], [2.361127, 5.865249, 17.176948], [0.720826, 3.754658, 18.214864], [2.356116, 8.678631, 18.900467], [0.771766, 6.547402, 19.488033], [2.352343, 4.451789, 20.178939], [0.759018, 6.059984, 0.464845], [2.351905, 3.963902, 1.159666], [0.762947, 1.824006, 1.713055], [2.323891, 6.742997, 2.504297], [0.772235, 4.625871, 3.473584], [2.365036, 2.27083, 3.75824], [8.763356, 6.836623, 5.021918], [2.369509, 8.298403, 14.714271], [0.78707, 6.16, 14.243712], [2.371074, 4.098571, 13.575114], [0.783596, 9.076735, 12.710462], [2.375325, 6.911731, 12.043663], [0.81575, 4.818589, 11.319679], [2.377798, 2.700636, 10.613678], [0.797375, 7.646668, 9.935489], [2.379094, 5.530378, 9.195754], [0.799938, 3.424582, 8.483014], [2.384446, 1.281725, 7.840491], [0.809928, 6.233443, 7.096279], [2.38161, 4.167416, 6.290777], [0.8027, 2.003006, 5.795865], [7.11777, 3.624638, 15.496368], [3.963362, 8.066661, 16.828073], [5.558634, 5.860472, 17.211037], [3.993561, 3.755944, 18.215744], [5.525276, 8.681456, 18.906532], [3.937078, 6.547666, 19.488721], [5.534613, 4.458312, 20.196802], [3.93599, 6.060117, 0.465874], [5.52017, 3.967167, 1.16844], [3.935864, 1.823042, 1.713733], [5.500144, 6.736903, 2.517203], [3.941657, 4.625971, 3.472209], [5.53333, 2.272228, 3.757161], [2.424964, 6.830108, 5.01721], [5.556566, 8.361229, 14.731058], [3.954199, 6.159256, 14.244929], [5.566493, 4.10092, 13.267054], [3.962461, 9.077121, 12.710285], [5.539106, 6.916339, 12.026541], [3.93792, 4.81911, 11.319823], [5.541577, 2.685068, 10.559492], [3.961023, 7.646922, 9.936049], [5.539212, 5.531119, 9.181306], [3.961043, 3.424892, 8.483623], [5.550676, 1.273251, 7.827169], [3.972467, 6.234126, 7.100215], [5.546118, 4.164352, 6.291829], [3.965361, 2.005173, 5.796588], [0.147446, 3.739598, 15.586968], [7.115812, 8.221854, 16.819709], [8.66553, 5.861683, 17.210395], [7.108162, 3.723062, 18.074153], [8.692359, 8.682049, 18.906678], [7.107599, 6.555088, 19.471423], [8.676027, 4.458741, 20.19429], [7.101048, 6.061171, 0.452548], [8.690078, 3.967302, 1.167541], [7.103308, 1.827855, 1.712817], [8.658998, 6.737937, 2.513198], [7.109975, 4.62337, 3.469874], [8.705142, 2.272846, 3.756946], [5.572592, 6.836837, 5.024943], [8.686776, 8.364036, 14.73183], [7.1257, 6.161506, 14.252532], [8.684027, 4.100111, 13.265071], [7.125854, 9.041499, 12.665875], [8.717808, 6.916491, 12.026656], [7.129456, 4.819553, 11.263042], [8.721003, 2.685018, 10.559236], [7.132742, 7.639614, 9.913784], [8.726101, 5.531043, 9.181283], [7.133999, 3.42275, 8.469528], [8.724794, 1.272796, 7.826586], [7.144943, 6.226945, 7.081404], [8.723976, 4.163726, 6.291744], [7.136891, 2.001598, 5.79391], [2.360617, 3.052307, 16.445073]]}}, {"cell": "Σ5(210) tilt boundary with one Ga", "site": "in place of one W, 0.0 Å from site 1, 12 neighbours at 2.59–3.38 Å and the next at 3.95", "energy_from_the_grain_eV": -1.214, "k_mesh": [4, 5, 2], "energy_eV": -866741.8881789594, "stress_GPa": [[3.5993, 0.0332, -0.3213], [0.0332, 5.6228, -0.3932], [-0.3213, -0.3932, -0.2833]], "total_site_moment_bohr_magnetons": 0.0, "start_made_by": "relaxation in the learned potential PET-OMat", "start_angstrom": {"symbols": ["W", "W", "W", "W", "W", "W", "W", "W", "W", "W", "W", "W", "W", "W", "W", "W", "W", "W", "W", "W", "W", "W", "W", "W", "W", "W", "W", "W", "Ga", "W", "W", "W", "W", "W", "W", "W", "W", "W", "W", "W", "W", "W", "W", "W", "W", "W", "W", "W", "W", "W", "W", "W", "W", "W", "W", "W", "W", "W", "W", "W", "W", "W", "W", "W", "W", "W", "W", "W", "W", "W", "W", "W", "W", "W", "W", "W", "W", "W", "W", "W", "W", "W", "W", "W"], "cell": [[9.5064, 0.0, 0.0], [0.0, 7.085652, 0.0], [0.0, 3.306638, 20.520443]], "positions": [[3.913987, 3.568976, 15.528956], [0.770208, 8.169929, 16.817401], [2.358793, 5.802873, 17.129691], [0.756247, 3.705332, 18.066221], [2.354618, 8.623191, 18.882042], [0.769541, 6.489021, 19.419165], [2.352607, 4.38888, 20.129832], [0.767659, 6.007409, 0.423532], [2.356251, 3.906538, 1.129055], [0.772982, 1.77534, 1.670838], [2.344733, 6.693908, 2.488425], [0.774728, 4.587873, 3.428932], [2.365047, 2.226317, 3.738231], [8.729093, 6.806099, 5.016828], [2.376404, 8.362715, 14.76382], [0.779263, 6.221926, 14.274594], [2.381548, 4.144466, 13.433001], [0.79316, 9.098408, 12.71174], [2.376569, 6.949032, 12.062048], [0.79168, 4.844177, 11.350244], [2.377865, 2.721362, 10.611544], [0.793881, 7.667499, 9.949896], [2.376956, 5.549014, 9.211763], [0.79204, 3.442554, 8.501784], [2.378526, 1.293357, 7.844725], [0.796661, 6.248681, 7.115193], [2.375751, 4.174683, 6.294078], [0.791453, 2.010342, 5.795176], [7.149385, 3.625338, 15.587268], [3.959886, 8.169929, 16.817401], [5.527715, 5.820887, 17.12946], [3.933218, 3.705332, 18.066221], [5.523435, 8.621628, 18.884354], [3.942961, 6.489021, 19.419165], [5.525318, 4.385409, 20.132694], [3.937555, 6.007409, 0.423532], [5.524434, 3.904564, 1.12977], [3.936254, 1.77534, 1.670838], [5.510782, 6.694564, 2.488451], [3.942858, 4.587873, 3.428932], [5.531981, 2.226769, 3.739809], [2.396185, 6.808065, 5.01542], [5.547759, 8.396246, 14.756835], [3.972239, 6.221926, 14.274594], [5.55087, 4.148308, 13.470118], [3.963892, 9.098408, 12.71174], [5.546193, 6.948459, 12.061201], [3.962232, 4.844177, 11.350244], [5.545411, 2.725149, 10.610882], [3.961849, 7.667499, 9.949896], [5.547367, 5.549068, 9.219124], [3.961098, 3.442554, 8.501784], [5.5475, 1.292947, 7.845485], [3.966434, 6.248681, 7.115193], [5.544861, 4.17523, 6.296433], [3.961355, 2.010342, 5.795176], [0.878383, 3.568976, 15.528956], [7.118247, 8.149191, 16.801389], [8.696271, 5.820887, 17.12946], [7.097933, 3.680952, 18.143684], [8.692201, 8.621628, 18.884354], [7.109451, 6.49626, 19.431826], [8.686296, 4.385409, 20.132694], [7.105807, 6.0059, 0.434646], [8.694468, 3.904564, 1.12977], [7.107818, 1.774275, 1.674897], [8.685084, 6.694564, 2.488451], [7.111993, 4.584448, 3.433834], [8.704513, 2.226769, 3.739809], [5.569676, 6.806099, 5.016828], [8.711449, 8.396246, 14.756835], [7.128951, 6.211471, 14.247708], [8.718626, 4.148308, 13.470118], [7.131726, 9.103795, 12.722032], [8.713345, 6.948459, 12.061201], [7.130156, 4.834897, 11.355568], [8.716718, 2.725149, 10.610882], [7.131065, 7.671729, 9.961048], [8.712944, 5.549068, 9.219124], [7.129769, 3.441173, 8.501825], [8.715952, 1.292947, 7.845485], [7.134748, 6.250539, 7.120995], [8.713041, 4.17523, 6.296433], [7.129604, 2.01152, 5.79413]]}, "relaxed_by_dft_angstrom": {"symbols": ["W", "W", "W", "W", "W", "W", "W", "W", "W", "W", "W", "W", "W", "W", "W", "W", "W", "W", "W", "W", "W", "W", "W", "W", "W", "W", "W", "W", "Ga", "W", "W", "W", "W", "W", "W", "W", "W", "W", "W", "W", "W", "W", "W", "W", "W", "W", "W", "W", "W", "W", "W", "W", "W", "W", "W", "W", "W", "W", "W", "W", "W", "W", "W", "W", "W", "W", "W", "W", "W", "W", "W", "W", "W", "W", "W", "W", "W", "W", "W", "W", "W", "W", "W", "W"], "cell": [[9.5064, 0.0, 0.0], [0.0, 7.085652, 0.0], [0.0, 3.306638, 20.520443]], "positions": [[4.078694, 3.578532, 15.514346], [0.734524, 8.144681, 16.822033], [2.297523, 5.825979, 17.132466], [0.654695, 3.707612, 18.092823], [2.267842, 8.632136, 18.884174], [0.683162, 6.500273, 19.435467], [2.252971, 4.396857, 20.138125], [0.66159, 6.008455, 0.432799], [2.26765, 3.912989, 1.132113], [0.680145, 1.773781, 1.676344], [2.190628, 6.697631, 2.497716], [0.716719, 4.57369, 3.438034], [2.339893, 2.234625, 3.738477], [8.910478, 6.799835, 4.997913], [2.419456, 8.372179, 14.758498], [0.820497, 6.208019, 14.29421], [2.444381, 4.143105, 13.435645], [0.849867, 9.095507, 12.721174], [2.425388, 6.94861, 12.059203], [0.842076, 4.843274, 11.351973], [2.431947, 2.72176, 10.609133], [0.849381, 7.668027, 9.954306], [2.42851, 5.549158, 9.211241], [0.845607, 3.444456, 8.502394], [2.440207, 1.292952, 7.84655], [0.877289, 6.251748, 7.122585], [2.41858, 4.177562, 6.29506], [0.83876, 2.00808, 5.801753], [7.164614, 3.559732, 15.529095], [3.931051, 8.178415, 16.827052], [5.45397, 5.843969, 17.143328], [3.772235, 3.712514, 18.047732], [5.446913, 8.646266, 18.888107], [3.857343, 6.500751, 19.422599], [5.42793, 4.400223, 20.115817], [3.830711, 6.015159, 0.423937], [5.435314, 3.914077, 1.13019], [3.847717, 1.777704, 1.670947], [5.356631, 6.701428, 2.489542], [3.886792, 4.579652, 3.436717], [5.509344, 2.234638, 3.742202], [2.54361, 6.803724, 5.001688], [5.571691, 8.393833, 14.752015], [4.000297, 6.217222, 14.275272], [5.605731, 4.144223, 13.410131], [4.009874, 9.088817, 12.703129], [5.600993, 6.942737, 12.061117], [4.011673, 4.842902, 11.342777], [5.604369, 2.718351, 10.603018], [4.019059, 7.66486, 9.945581], [5.602293, 5.548443, 9.212968], [4.015874, 3.444687, 8.497675], [5.610449, 1.290871, 7.842571], [4.044846, 6.249148, 7.110942], [5.590014, 4.179617, 6.291947], [4.006665, 2.004681, 5.798373], [1.036608, 3.545069, 15.575448], [7.094808, 8.09335, 16.814319], [8.633386, 5.826904, 17.12292], [6.999548, 3.669784, 18.111471], [8.608778, 8.636002, 18.882133], [7.02439, 6.499637, 19.437634], [8.57891, 4.394808, 20.123646], [6.998727, 6.012002, 0.441188], [8.604289, 3.908937, 1.128826], [7.018323, 1.777679, 1.676049], [8.524476, 6.697035, 2.494715], [7.053905, 4.572387, 3.442468], [8.677116, 2.237902, 3.743607], [5.715987, 6.803342, 4.997054], [8.741855, 8.416032, 14.764857], [7.169203, 6.207083, 14.254315], [8.783808, 4.145118, 13.487725], [7.180919, 9.103747, 12.728821], [8.762097, 6.941658, 12.078083], [7.187323, 4.836217, 11.347508], [8.773339, 2.722377, 10.617889], [7.188923, 7.668118, 9.960894], [8.768656, 5.550322, 9.220049], [7.186165, 3.442176, 8.498281], [8.778891, 1.293834, 7.847004], [7.215491, 6.252698, 7.115063], [8.75673, 4.183061, 6.292128], [7.176396, 2.004037, 5.797633]]}}, {"cell": "Σ5(210) tilt boundary with one Ga", "site": "in place of one W, 0.0 Å from site 4, 12 neighbours at 2.58–3.24 Å and the next at 4.05", "energy_from_the_grain_eV": -1.153, "k_mesh": [4, 5, 2], "energy_eV": -866741.8265577474, "stress_GPa": [[3.6776, -0.0463, -0.2131], [-0.0463, 4.9927, 0.4797], [-0.2131, 0.4797, -0.7933]], "total_site_moment_bohr_magnetons": 0.0, "start_made_by": "relaxation in the learned potential PET-OMat", "start_angstrom": {"symbols": ["W", "W", "W", "Ga", "W", "W", "W", "W", "W", "W", "W", "W", "W", "W", "W", "W", "W", "W", "W", "W", "W", "W", "W", "W", "W", "W", "W", "W", "W", "W", "W", "W", "W", "W", "W", "W", "W", "W", "W", "W", "W", "W", "W", "W", "W", "W", "W", "W", "W", "W", "W", "W", "W", "W", "W", "W", "W", "W", "W", "W", "W", "W", "W", "W", "W", "W", "W", "W", "W", "W", "W", "W", "W", "W", "W", "W", "W", "W", "W", "W", "W", "W", "W", "W"], "cell": [[9.5064, 0.0, 0.0], [0.0, 7.085652, 0.0], [0.0, 3.306638, 20.520443]], "positions": [[4.003519, 3.580303, 15.572404], [0.780646, 7.993274, 16.862601], [2.382666, 5.676678, 16.530934], [0.760332, 3.729165, 18.080087], [2.349511, 8.571141, 18.91265], [0.77185, 6.419969, 19.45124], [2.348686, 4.333696, 20.151964], [0.768206, 5.953844, 0.446332], [2.354343, 3.855005, 1.145661], [0.770217, 1.72265, 1.688754], [2.349058, 6.65528, 2.50661], [0.774392, 4.558397, 3.430009], [2.36397, 2.200445, 3.750184], [8.737736, 6.807708, 5.028382], [2.373122, 8.443239, 14.795421], [0.79135, 6.299284, 14.22419], [2.37852, 4.209926, 13.496672], [0.794125, 9.159785, 12.733124], [2.378597, 7.016181, 12.061099], [0.792555, 4.897041, 11.368237], [2.377473, 2.781086, 10.627945], [0.793464, 7.72303, 9.956863], [2.376596, 5.594796, 9.228052], [0.792168, 3.485187, 8.511862], [2.378475, 1.33257, 7.858077], [0.797147, 6.283786, 7.131917], [2.375663, 4.199986, 6.300045], [0.792003, 2.03537, 5.810436], [7.126448, 3.580303, 15.572404], [3.931372, 8.099121, 16.842768], [5.527592, 5.744199, 17.217418], [3.939705, 3.629259, 18.122029], [5.523417, 8.563964, 18.897895], [3.924439, 6.42621, 19.425124], [5.521406, 4.330407, 20.155783], [3.937479, 5.947819, 0.445172], [5.52505, 3.857352, 1.138183], [3.940476, 1.730787, 1.682676], [5.513532, 6.654324, 2.500524], [3.943609, 4.55484, 3.453511], [5.533846, 2.205126, 3.75453], [2.392231, 6.807708, 5.028382], [5.545203, 8.432352, 14.795707], [3.961989, 6.286922, 14.251141], [5.550347, 4.209072, 13.464702], [3.960718, 9.160015, 12.733532], [5.545368, 7.016407, 12.059223], [3.960507, 4.897486, 11.360393], [5.546664, 2.780239, 10.623709], [3.963266, 7.722956, 9.959428], [5.545755, 5.59324, 9.227443], [3.96048, 3.484162, 8.509775], [5.547325, 1.331512, 7.856792], [3.965541, 6.283482, 7.127693], [5.54455, 4.20003, 6.299513], [3.960859, 2.033264, 5.808766], [0.811784, 3.534254, 15.525559], [7.136319, 8.099121, 16.842768], [8.672517, 5.676678, 16.530934], [7.087358, 3.629259, 18.122029], [8.697322, 8.571141, 18.91265], [7.12566, 6.42621, 19.425124], [8.694125, 4.333696, 20.151964], [7.105332, 5.947819, 0.445172], [8.695757, 3.855005, 1.145661], [7.106357, 1.730787, 1.682676], [8.678006, 6.65528, 2.50661], [7.111574, 4.55484, 3.453511], [8.703721, 2.200445, 3.750184], [5.564984, 6.809424, 5.025788], [8.717283, 8.443239, 14.795421], [7.12711, 6.286922, 14.251141], [8.722173, 4.209926, 13.496672], [7.133931, 9.160015, 12.733532], [8.712138, 7.016181, 12.061099], [7.131002, 4.897486, 11.360393], [8.715854, 2.781086, 10.627945], [7.130061, 7.722956, 9.959428], [8.714913, 5.594796, 9.228052], [7.130255, 3.484162, 8.509775], [8.716174, 1.33257, 7.858077], [7.135152, 6.283482, 7.127693], [8.713437, 4.199986, 6.300045], [7.129546, 2.033264, 5.808766]]}, "relaxed_by_dft_angstrom": {"symbols": ["W", "W", "W", "Ga", "W", "W", "W", "W", "W", "W", "W", "W", "W", "W", "W", "W", "W", "W", "W", "W", "W", "W", "W", "W", "W", "W", "W", "W", "W", "W", "W", "W", "W", "W", "W", "W", "W", "W", "W", "W", "W", "W", "W", "W", "W", "W", "W", "W", "W", "W", "W", "W", "W", "W", "W", "W", "W", "W", "W", "W", "W", "W", "W", "W", "W", "W", "W", "W", "W", "W", "W", "W", "W", "W", "W", "W", "W", "W", "W", "W", "W", "W", "W", "W"], "cell": [[9.5064, 0.0, 0.0], [0.0, 7.085652, 0.0], [0.0, 3.306638, 20.520443]], "positions": [[4.022806, 3.569754, 15.564769], [0.779082, 7.870409, 16.886576], [2.408581, 5.642873, 16.441436], [0.764956, 3.721361, 18.09871], [2.339208, 8.564644, 18.912036], [0.756746, 6.416422, 19.498095], [2.340514, 4.33941, 20.16058], [0.748629, 5.968828, 0.432315], [2.33546, 3.849627, 1.152868], [0.752586, 1.710437, 1.707494], [2.307894, 6.649581, 2.503617], [0.761743, 4.554425, 3.42124], [2.360199, 2.202435, 3.756903], [8.770238, 6.821057, 5.021368], [2.367848, 8.477353, 14.795876], [0.795461, 6.311244, 14.224218], [2.373437, 4.213053, 13.486017], [0.799254, 9.154372, 12.725471], [2.38441, 7.018705, 12.06331], [0.801164, 4.904288, 11.361767], [2.38609, 2.785289, 10.624994], [0.802777, 7.726609, 9.951923], [2.385721, 5.601808, 9.222043], [0.802313, 3.491789, 8.509691], [2.389663, 1.340291, 7.858217], [0.815635, 6.288646, 7.125756], [2.385962, 4.207962, 6.298916], [0.801649, 2.045227, 5.812057], [7.121699, 3.571214, 15.550988], [3.922402, 8.099272, 16.858377], [5.52016, 5.735633, 17.225398], [3.928753, 3.6137, 18.135379], [5.508126, 8.563869, 18.909916], [3.916695, 6.422203, 19.433503], [5.50364, 4.328403, 20.165639], [3.920229, 5.943012, 0.455985], [5.50882, 3.856106, 1.149723], [3.925222, 1.72403, 1.694932], [5.479134, 6.648867, 2.51622], [3.932099, 4.540843, 3.460656], [5.529817, 2.210885, 3.762088], [2.439697, 6.81752, 5.023819], [5.548759, 8.459055, 14.802251], [3.960792, 6.315195, 14.254634], [5.554025, 4.22045, 13.456857], [3.967662, 9.160112, 12.733314], [5.552879, 7.018663, 12.063809], [3.971105, 4.906, 11.359574], [5.554898, 2.784757, 10.625856], [3.97284, 7.727802, 9.959352], [5.554955, 5.598429, 9.222401], [3.971218, 3.492898, 8.506805], [5.559477, 1.340019, 7.858683], [3.983802, 6.292383, 7.131066], [5.553263, 4.207027, 6.295167], [3.972298, 2.042319, 5.809589], [0.804218, 3.495027, 15.530106], [7.133815, 8.087088, 16.859424], [8.668058, 5.646142, 16.452888], [7.049191, 3.604618, 18.122102], [8.685992, 8.564054, 18.905713], [7.105978, 6.417131, 19.426984], [8.669656, 4.337924, 20.144121], [7.084838, 5.942906, 0.450114], [8.679954, 3.848864, 1.148234], [7.090243, 1.722165, 1.690226], [8.650431, 6.648687, 2.501236], [7.099928, 4.542688, 3.454833], [8.695146, 2.205249, 3.755604], [5.604861, 6.818796, 5.031482], [8.729074, 8.475574, 14.800928], [7.137007, 6.315276, 14.253168], [8.734364, 4.213801, 13.482391], [7.138305, 9.158219, 12.731633], [8.722522, 7.019099, 12.063174], [7.136619, 4.905699, 11.35952], [8.72398, 2.785281, 10.62449], [7.138998, 7.726942, 9.958699], [8.724434, 5.602208, 9.221805], [7.139863, 3.493034, 8.5071], [8.728825, 1.340395, 7.858445], [7.154549, 6.292247, 7.129844], [8.720853, 4.209476, 6.300179], [7.139214, 2.044255, 5.809951]]}}], "run_times": ["r²SCAN equation of state in the DFT code (1 atoms): 12 s on 16 vCPUs (Intel Xeon).", "vibrations with the learned potential PET-OMat (128 atoms): 84 s on 16 vCPUs (AMD EPYC).", "search for sites, and vibrations, with the learned potential PET-OMat, 4 runs (84 to 128 atoms): 161 to 259 s each on 16 vCPUs (AMD EPYC, Intel Xeon).", "r²SCAN relaxation, 11 runs (84 to 128 atoms): 60 to 1,669 s each on 16 vCPUs (AMD EPYC, Intel Xeon).", "search for the boundary's structure with the learned potential PET-OMat, 3 runs (84 to 108 atoms): 39 to 58 s each on 16 vCPUs (AMD EPYC, Intel Xeon).", "r²SCAN relaxation, 4 runs (96 to 97 atoms): 114 to 752 s each on 60 vCPUs (AMD EPYC, Intel Xeon)."]}